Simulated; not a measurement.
{"material": "In in W at 750 K", "family": "solutes at the grain boundaries of liners, plugs and other chip metals", "design": {"metal": "W", "solute": "In", "kelvin": 750}, "subject": "A solute's segregation to high-angle grain boundaries of a metal", "method": "The DFT code: r²SCAN with PAW at 420 eV and Gaussian smearing of 0.2 eV, extrapolated to none, with spin where the host is Co, and a starting spin on solutes that may keep one. One solute lies in a crystal of 96 to 128 atoms, or at one of three high-angle boundaries in a periodic bicrystal of 80 to 112. The learned potential PET-OMat (or PET-MAD, for Ti, and for O and F in Co, Mo and W) picks up to four sites at each, and DFT relaxes them. The boundaries' widths, the harmonic vibrations and the thermal expansion come from such a potential. White and Coghlan's isotherm combines the sites. Each energy is corrected, from DFT's stress, for the strain that the cell would release if the grain could swell or the boundary widen. The boundary's stiffness is the potential's.", "check_against_measurements": {"summary": "No usable free energy of one solute was found measured in any of these metals, so the checks are on others. On fourteen pairs in Cu, Ni, Al, Pt and Nb, the change between two solutes was 0.28 eV off, against 0.46 for predicting no change, and on ten in Fe it was 0.55 against 0.35, mostly since P and S were 1.1 and 0.7 eV too strong, with nearly every large change in the right direction. The measured values were about 0.6 of ours, so the error grows with the strength. Four pairs in hcp metals were checked, which is too few for a verdict. Ca and Y in Mg (−0.37 and −0.25 eV) were near the −0.32 and −0.27 that we derived from single boundaries' profiles (Mouhib 2024, whose own value from the peak is about −0.16, and Robson 2016). Co and Cr in Zr were too strong by 1.2 and 0.5 eV, against tracer diffusion's −0.07 and 0 (Corvalán Moya 2007), and the cause is unchecked. In an as-grown Ru film, which needn't be at equilibrium, one impurity that segregates in our calculation wasn't enriched at the boundaries (Wang and co-workers). Nothing checks the deepest site or the added volume, and the clean boundaries' energies, which the reports print, failed a check against hot metals, by threefold in W and Mo.", "properties": {"free energy of segregation to the boundaries": {"bar": "unchecked", "least_change_taken_as_resolved": "0.7 eV"}}, "failed": {"a clean boundary's energy": "an error in a change of 0.60 in the logarithm, against a bar of 0.30 and 0.50 for predicting no change"}}, "limits": "Three ordered boundaries stand for a polycrystal's. The sites fill independently, so solutes neither attract nor repel one another, beyond their own images 5 to 10 Å away. Whether the solute would dissolve or precipitate isn't tested. A site is set aside if the boundary rebuilds around it and stays so without the solute. In the small cell one grain can slide about 1 Å towards a solute. Such sites are kept, and their number is rough. A solute with no preference comes out near −0.05 eV, since the sites that are counted can make several monolayers. The boundaries in Ti, hcp Co and Au include twins or other boundaries of low energy, since some that are more general rebuild in the potential. r²SCAN in the DFT code gives hcp Co a fault of −75 mJ/m², against a measured 27 (Korner 1983), and magnetises Pd, which is held nonmagnetic here. The causes are unchecked. A solute with spin starts from one state in each cell, and no lower one is sought. In test cells of non-magnetic metals, of which only Cu's had a grain boundary, other starts lowered none by more than 0.13 eV, except Co in Au (0.7 eV). At the twist boundaries of Ti and hcp Co, the k-mesh lacks some of the cell's symmetry along its long axis, which the DFT code may warn of. The effect wasn't measured.", "values": [{"property": "volume that one dissolved atom adds", "value": 3.469, "unit": "Å³"}, {"property": "free energy of segregation to the boundaries", "value": -1.384, "unit": "eV"}, {"property": "segregation energy at the deepest site that was calculated", "value": -1.665, "unit": "eV"}], "free_energy_of_segregation_eV_by_kelvin": {"400": -1.47, "500": -1.446, "600": -1.422, "700": -1.396, "800": -1.371, "900": -1.348}, "report": "W is bcc here, with a = 3.169 Å and a bulk modulus of 320 GPa.\nIn the grain, In (in place of one W, 14 neighbours at 2.81–3.15 Å and the next at 4.49) changes the volume by +3.47 Å³, or +22% of one W atom's. The learned potential PET-OMat relaxed that cell, and r²SCAN relaxed it further.\nThe energy to move one In from the grain to each site, without vibrations, so that a negative one attracts it. The learned potential PET-OMat picked and first relaxed these sites, and r²SCAN in the DFT code relaxed them further wherever its forces asked for that. A site's number names a place in that clean boundary, and is the same for every solute in this metal. Its count can take in other sites that are nearly alike.\n  Σ3(111) tilt, clean 2.58 J/m² at 0 K:\n    -1.50 eV, counted as 5.7 sites/nm² (in place of one W, 0.0 Å from site 3, 14 neighbours at 2.92–3.27 Å and the next at 4.48)\n    -0.96 eV, counted as 11.5 sites/nm² (in place of one W, 0.3 Å from site 2, 13 neighbours at 2.74–3.38 Å and the next at 3.69)\n    -0.36 eV, counted as 11.5 sites/nm² (in place of one W, 0.1 Å from site 1, with like sites only 2.49 Å apart, 11 neighbours at 2.55–3.03 Å and the next at 4.20)\n  Σ5(310) tilt, clean 2.38 J/m² at 0 K:\n    -0.85 eV, counted as 6.3 sites/nm² (in place of one W, 0.1 Å from site 2, 14 neighbours at 2.73–3.41 Å and the next at 4.16)\n    -0.72 eV, counted as 12.6 sites/nm² (in place of one W, 0.0 Å from site 1, with like sites only 2.57 Å apart, 13 neighbours at 2.64–3.49 Å and the next at 4.01)\n    -0.38 eV, counted as 12.6 sites/nm² (in place of one W, 0.1 Å from site 3, 13 neighbours at 2.75–3.22 Å and the next at 4.03)\n  Σ5(210) tilt, clean 2.93 J/m² at 0 K:\n    -1.67 eV, counted as 4.5 sites/nm² (in place of one W, 0.1 Å from site 1, 12 neighbours at 2.65–3.32 Å and the next at 3.87)\n    -1.62 eV, counted as 4.5 sites/nm² (in place of one W, 0.0 Å from site 4, 12 neighbours at 2.65–3.33 Å and the next at 3.97)\n    -1.50 eV, counted as 4.5 sites/nm² (in place of one W, 0.3 Å from site 10, with like sites only 2.83 Å apart, 14 neighbours at 2.78–3.44 Å and the next at 4.26)\n    Sites set aside, since the metal stayed rebuilt in the potential once the solute was gone: 2.\nTo the three boundaries together, at 750 K and a quarter of a monolayer, the free energy of segregation is -1.38 eV. It would be -1.48 without the vibrations and thermal expansion, which are the learned potential's, on the structures that it relaxed.", "cells": [{"cell": "clean grain", "k_mesh": [6, 6, 6], "energy_eV": -1330853.9643856292, "stress_GPa": [[0.0317, 0.0, -0.0], [0.0, 0.0317, 0.0], [-0.0, 0.0, 0.0317]], "total_site_moment_bohr_magnetons": 0.0, "start_made_by": "the ideal lattice", "start_angstrom": {"symbols": ["W", "W", "W", "W", "W", "W", "W", "W", "W", "W", "W", "W", "W", "W", "W", "W", "W", "W", "W", "W", "W", "W", "W", "W", "W", "W", "W", "W", "W", "W", "W", "W", "W", "W", "W", "W", "W", "W", "W", "W", "W", "W", "W", "W", "W", "W", "W", "W", "W", "W", "W", "W", "W", "W", "W", "W", "W", "W", "W", "W", "W", "W", "W", "W", "W", "W", "W", "W", "W", "W", "W", "W", "W", "W", "W", "W", "W", "W", "W", "W", "W", "W", "W", "W", "W", "W", "W", "W", "W", "W", "W", "W", "W", "W", "W", "W", "W", "W", "W", "W", "W", "W", "W", "W", "W", "W", "W", "W", "W", "W", "W", "W", "W", "W", "W", "W", "W", "W", "W", "W", "W", "W", "W", "W", "W", "W", "W", "W"], "cell": [[12.6752, 0.0, 0.0], [0.0, 12.6752, 0.0], [0.0, 0.0, 12.6752]], "positions": [[0.0, 0.0, 0.0], [1.5844, 1.5844, 1.5844], [0.0, 0.0, 3.1688], [1.5844, 1.5844, 4.7532], [0.0, 0.0, 6.3376], [1.5844, 1.5844, 7.922], [0.0, 0.0, 9.5064], [1.5844, 1.5844, 11.0908], [0.0, 3.1688, 0.0], [1.5844, 4.7532, 1.5844], [0.0, 3.1688, 3.1688], [1.5844, 4.7532, 4.7532], [0.0, 3.1688, 6.3376], [1.5844, 4.7532, 7.922], [0.0, 3.1688, 9.5064], [1.5844, 4.7532, 11.0908], [0.0, 6.3376, 0.0], [1.5844, 7.922, 1.5844], [0.0, 6.3376, 3.1688], [1.5844, 7.922, 4.7532], [0.0, 6.3376, 6.3376], [1.5844, 7.922, 7.922], [0.0, 6.3376, 9.5064], [1.5844, 7.922, 11.0908], [0.0, 9.5064, 0.0], [1.5844, 11.0908, 1.5844], [0.0, 9.5064, 3.1688], [1.5844, 11.0908, 4.7532], [0.0, 9.5064, 6.3376], [1.5844, 11.0908, 7.922], [0.0, 9.5064, 9.5064], [1.5844, 11.0908, 11.0908], [3.1688, 0.0, 0.0], [4.7532, 1.5844, 1.5844], [3.1688, 0.0, 3.1688], [4.7532, 1.5844, 4.7532], [3.1688, 0.0, 6.3376], [4.7532, 1.5844, 7.922], [3.1688, 0.0, 9.5064], [4.7532, 1.5844, 11.0908], [3.1688, 3.1688, 0.0], [4.7532, 4.7532, 1.5844], [3.1688, 3.1688, 3.1688], [4.7532, 4.7532, 4.7532], [3.1688, 3.1688, 6.3376], [4.7532, 4.7532, 7.922], [3.1688, 3.1688, 9.5064], [4.7532, 4.7532, 11.0908], [3.1688, 6.3376, 0.0], [4.7532, 7.922, 1.5844], [3.1688, 6.3376, 3.1688], [4.7532, 7.922, 4.7532], [3.1688, 6.3376, 6.3376], [4.7532, 7.922, 7.922], [3.1688, 6.3376, 9.5064], [4.7532, 7.922, 11.0908], [3.1688, 9.5064, 0.0], [4.7532, 11.0908, 1.5844], [3.1688, 9.5064, 3.1688], [4.7532, 11.0908, 4.7532], [3.1688, 9.5064, 6.3376], [4.7532, 11.0908, 7.922], [3.1688, 9.5064, 9.5064], [4.7532, 11.0908, 11.0908], [6.3376, 0.0, 0.0], [7.922, 1.5844, 1.5844], [6.3376, 0.0, 3.1688], [7.922, 1.5844, 4.7532], [6.3376, 0.0, 6.3376], [7.922, 1.5844, 7.922], [6.3376, 0.0, 9.5064], [7.922, 1.5844, 11.0908], [6.3376, 3.1688, 0.0], [7.922, 4.7532, 1.5844], [6.3376, 3.1688, 3.1688], [7.922, 4.7532, 4.7532], [6.3376, 3.1688, 6.3376], [7.922, 4.7532, 7.922], [6.3376, 3.1688, 9.5064], [7.922, 4.7532, 11.0908], [6.3376, 6.3376, 0.0], [7.922, 7.922, 1.5844], [6.3376, 6.3376, 3.1688], [7.922, 7.922, 4.7532], [6.3376, 6.3376, 6.3376], [7.922, 7.922, 7.922], [6.3376, 6.3376, 9.5064], [7.922, 7.922, 11.0908], [6.3376, 9.5064, 0.0], [7.922, 11.0908, 1.5844], [6.3376, 9.5064, 3.1688], [7.922, 11.0908, 4.7532], [6.3376, 9.5064, 6.3376], [7.922, 11.0908, 7.922], [6.3376, 9.5064, 9.5064], [7.922, 11.0908, 11.0908], [9.5064, 0.0, 0.0], [11.0908, 1.5844, 1.5844], [9.5064, 0.0, 3.1688], [11.0908, 1.5844, 4.7532], [9.5064, 0.0, 6.3376], [11.0908, 1.5844, 7.922], [9.5064, 0.0, 9.5064], [11.0908, 1.5844, 11.0908], [9.5064, 3.1688, 0.0], [11.0908, 4.7532, 1.5844], [9.5064, 3.1688, 3.1688], [11.0908, 4.7532, 4.7532], [9.5064, 3.1688, 6.3376], [11.0908, 4.7532, 7.922], [9.5064, 3.1688, 9.5064], [11.0908, 4.7532, 11.0908], [9.5064, 6.3376, 0.0], [11.0908, 7.922, 1.5844], [9.5064, 6.3376, 3.1688], [11.0908, 7.922, 4.7532], [9.5064, 6.3376, 6.3376], [11.0908, 7.922, 7.922], [9.5064, 6.3376, 9.5064], [11.0908, 7.922, 11.0908], [9.5064, 9.5064, 0.0], [11.0908, 11.0908, 1.5844], [9.5064, 9.5064, 3.1688], [11.0908, 11.0908, 4.7532], [9.5064, 9.5064, 6.3376], [11.0908, 11.0908, 7.922], [9.5064, 9.5064, 9.5064], [11.0908, 11.0908, 11.0908]]}, "relaxed_by_dft_angstrom": {"symbols": ["W", "W", "W", "W", "W", "W", "W", "W", "W", "W", "W", "W", "W", "W", "W", "W", "W", "W", "W", "W", "W", "W", "W", "W", "W", "W", "W", "W", "W", "W", "W", "W", "W", "W", "W", "W", "W", "W", "W", "W", "W", "W", "W", "W", "W", "W", "W", "W", "W", "W", "W", "W", "W", "W", "W", "W", "W", "W", "W", "W", "W", "W", "W", "W", "W", "W", "W", "W", "W", "W", "W", "W", "W", "W", "W", "W", "W", "W", "W", "W", "W", "W", "W", "W", "W", "W", "W", "W", "W", "W", "W", "W", "W", "W", "W", "W", "W", "W", "W", "W", "W", "W", "W", "W", "W", "W", "W", "W", "W", "W", "W", "W", "W", "W", "W", "W", "W", "W", "W", "W", "W", "W", "W", "W", "W", "W", "W", "W"], "cell": [[12.6752, 0.0, 0.0], [0.0, 12.6752, 0.0], [0.0, 0.0, 12.6752]], "positions": [[-0.0, -0.0, -0.0], [1.5844, 1.5844, 1.5844], [-0.0, -0.0, 3.1688], [1.5844, 1.5844, 4.7532], [-0.0, -0.0, 6.3376], [1.5844, 1.5844, 7.922], [-0.0, -0.0, 9.5064], [1.5844, 1.5844, 11.0908], [-0.0, 3.1688, -0.0], [1.5844, 4.7532, 1.5844], [-0.0, 3.1688, 3.1688], [1.5844, 4.7532, 4.7532], [-0.0, 3.1688, 6.3376], [1.5844, 4.7532, 7.922], [-0.0, 3.1688, 9.5064], [1.5844, 4.7532, 11.0908], [-0.0, 6.3376, -0.0], [1.5844, 7.922, 1.5844], [-0.0, 6.3376, 3.1688], [1.5844, 7.922, 4.7532], [-0.0, 6.3376, 6.3376], [1.5844, 7.922, 7.922], [-0.0, 6.3376, 9.5064], [1.5844, 7.922, 11.0908], [-0.0, 9.5064, -0.0], [1.5844, 11.0908, 1.5844], [-0.0, 9.5064, 3.1688], [1.5844, 11.0908, 4.7532], [-0.0, 9.5064, 6.3376], [1.5844, 11.0908, 7.922], [-0.0, 9.5064, 9.5064], [1.5844, 11.0908, 11.0908], [3.1688, -0.0, -0.0], [4.7532, 1.5844, 1.5844], [3.1688, -0.0, 3.1688], [4.7532, 1.5844, 4.7532], [3.1688, -0.0, 6.3376], [4.7532, 1.5844, 7.922], [3.1688, -0.0, 9.5064], [4.7532, 1.5844, 11.0908], [3.1688, 3.1688, -0.0], [4.7532, 4.7532, 1.5844], [3.1688, 3.1688, 3.1688], [4.7532, 4.7532, 4.7532], [3.1688, 3.1688, 6.3376], [4.7532, 4.7532, 7.922], [3.1688, 3.1688, 9.5064], [4.7532, 4.7532, 11.0908], [3.1688, 6.3376, -0.0], [4.7532, 7.922, 1.5844], [3.1688, 6.3376, 3.1688], [4.7532, 7.922, 4.7532], [3.1688, 6.3376, 6.3376], [4.7532, 7.922, 7.922], [3.1688, 6.3376, 9.5064], [4.7532, 7.922, 11.0908], [3.1688, 9.5064, -0.0], [4.7532, 11.0908, 1.5844], [3.1688, 9.5064, 3.1688], [4.7532, 11.0908, 4.7532], [3.1688, 9.5064, 6.3376], [4.7532, 11.0908, 7.922], [3.1688, 9.5064, 9.5064], [4.7532, 11.0908, 11.0908], [6.3376, -0.0, -0.0], [7.922, 1.5844, 1.5844], [6.3376, -0.0, 3.1688], [7.922, 1.5844, 4.7532], [6.3376, -0.0, 6.3376], [7.922, 1.5844, 7.922], [6.3376, -0.0, 9.5064], [7.922, 1.5844, 11.0908], [6.3376, 3.1688, -0.0], [7.922, 4.7532, 1.5844], [6.3376, 3.1688, 3.1688], [7.922, 4.7532, 4.7532], [6.3376, 3.1688, 6.3376], [7.922, 4.7532, 7.922], [6.3376, 3.1688, 9.5064], [7.922, 4.7532, 11.0908], [6.3376, 6.3376, -0.0], [7.922, 7.922, 1.5844], [6.3376, 6.3376, 3.1688], [7.922, 7.922, 4.7532], [6.3376, 6.3376, 6.3376], [7.922, 7.922, 7.922], [6.3376, 6.3376, 9.5064], [7.922, 7.922, 11.0908], [6.3376, 9.5064, -0.0], [7.922, 11.0908, 1.5844], [6.3376, 9.5064, 3.1688], [7.922, 11.0908, 4.7532], [6.3376, 9.5064, 6.3376], [7.922, 11.0908, 7.922], [6.3376, 9.5064, 9.5064], [7.922, 11.0908, 11.0908], [9.5064, -0.0, -0.0], [11.0908, 1.5844, 1.5844], [9.5064, -0.0, 3.1688], [11.0908, 1.5844, 4.7532], [9.5064, -0.0, 6.3376], [11.0908, 1.5844, 7.922], [9.5064, -0.0, 9.5064], [11.0908, 1.5844, 11.0908], [9.5064, 3.1688, -0.0], [11.0908, 4.7532, 1.5844], [9.5064, 3.1688, 3.1688], [11.0908, 4.7532, 4.7532], [9.5064, 3.1688, 6.3376], [11.0908, 4.7532, 7.922], [9.5064, 3.1688, 9.5064], [11.0908, 4.7532, 11.0908], [9.5064, 6.3376, -0.0], [11.0908, 7.922, 1.5844], [9.5064, 6.3376, 3.1688], [11.0908, 7.922, 4.7532], [9.5064, 6.3376, 6.3376], [11.0908, 7.922, 7.922], [9.5064, 6.3376, 9.5064], [11.0908, 7.922, 11.0908], [9.5064, 9.5064, -0.0], [11.0908, 11.0908, 1.5844], [9.5064, 9.5064, 3.1688], [11.0908, 11.0908, 4.7532], [9.5064, 9.5064, 6.3376], [11.0908, 11.0908, 7.922], [9.5064, 9.5064, 9.5064], [11.0908, 11.0908, 11.0908]]}}, {"cell": "grain with one In", "site": "in place of one W, 14 neighbours at 2.81–3.15 Å and the next at 4.49", "energy_from_the_grain_eV": 0.0, "k_mesh": [6, 6, 6], "energy_eV": -1326066.7174993714, "stress_GPa": [[-0.513, 0.0, -0.0], [0.0, -0.513, -0.0], [-0.0, -0.0, -0.513]], "total_site_moment_bohr_magnetons": 0.0, "start_made_by": "relaxation in the learned potential PET-OMat", "start_angstrom": {"symbols": ["In", "W", "W", "W", "W", "W", "W", "W", "W", "W", "W", "W", "W", "W", "W", "W", "W", "W", "W", "W", "W", "W", "W", "W", "W", "W", "W", "W", "W", "W", "W", "W", "W", "W", "W", "W", "W", "W", "W", "W", "W", "W", "W", "W", "W", "W", "W", "W", "W", "W", "W", "W", "W", "W", "W", "W", "W", "W", "W", "W", "W", "W", "W", "W", "W", "W", "W", "W", "W", "W", "W", "W", "W", "W", "W", "W", "W", "W", "W", "W", "W", "W", "W", "W", "W", "W", "W", "W", "W", "W", "W", "W", "W", "W", "W", "W", "W", "W", "W", "W", "W", "W", "W", "W", "W", "W", "W", "W", "W", "W", "W", "W", "W", "W", "W", "W", "W", "W", "W", "W", "W", "W", "W", "W", "W", "W", "W", "W"], "cell": [[12.6752, 0.0, 0.0], [0.0, 12.6752, 0.0], [0.0, 0.0, 12.6752]], "positions": [[0.000457, 0.001356, 0.004553], [1.619437, 1.620335, 1.623532], [0.000457, 0.001356, 3.159157], [1.585369, 1.586268, 4.765341], [0.000457, 0.001356, 6.342153], [1.585369, 1.586268, 7.918964], [0.000457, 0.001356, 9.525148], [1.619437, 1.620335, 11.060773], [0.000457, 3.15596, 0.004553], [1.585369, 4.762144, 1.589465], [0.000457, 3.174567, 3.177764], [1.584893, 4.754957, 4.758154], [0.000457, 3.16952, 6.342153], [1.584893, 4.754957, 7.926151], [0.000457, 3.174567, 9.506542], [1.585369, 4.762144, 11.094841], [0.000457, 6.338956, 0.004553], [1.585369, 7.915767, 1.589465], [0.000457, 6.338956, 3.172717], [1.584893, 7.922954, 4.758154], [0.000457, 6.338956, 6.342153], [1.584893, 7.922954, 7.926151], [0.000457, 6.338956, 9.511588], [1.585369, 7.915767, 11.094841], [0.000457, 9.521951, 0.004553], [1.619437, 11.057576, 1.623532], [0.000457, 9.503344, 3.177764], [1.585369, 11.091643, 4.765341], [0.000457, 9.508391, 6.342153], [1.585369, 11.091643, 7.918964], [0.000457, 9.503344, 9.506542], [1.619437, 11.057576, 11.060773], [3.155062, 0.001356, 0.004553], [4.761246, 1.586268, 1.589465], [3.173668, 0.001356, 3.177764], [4.754059, 1.585791, 4.758154], [3.168622, 0.001356, 6.342153], [4.754059, 1.585791, 7.926151], [3.173668, 0.001356, 9.506542], [4.761246, 1.586268, 11.094841], [3.173668, 3.174567, 0.004553], [4.754059, 4.754957, 1.588988], [3.172226, 3.173125, 3.176322], [4.75532, 4.756218, 4.759415], [3.169804, 3.170703, 6.342153], [4.75532, 4.756218, 7.92489], [3.172226, 3.173125, 9.507984], [4.754059, 4.754957, 11.095317], [3.168622, 6.338956, 0.004553], [4.754059, 7.922954, 1.588988], [3.169804, 6.338956, 3.1739], [4.75532, 7.921693, 4.759415], [3.170853, 6.338956, 6.342153], [4.75532, 7.921693, 7.92489], [3.169804, 6.338956, 9.510406], [4.754059, 7.922954, 11.095317], [3.173668, 9.503344, 0.004553], [4.761246, 11.091643, 1.589465], [3.172226, 9.504786, 3.176322], [4.754059, 11.09212, 4.758154], [3.169804, 9.507208, 6.342153], [4.754059, 11.09212, 7.926151], [3.172226, 9.504786, 9.507984], [4.761246, 11.091643, 11.094841], [6.338057, 0.001356, 0.004553], [7.914869, 1.586268, 1.589465], [6.338057, 0.001356, 3.172717], [7.922056, 1.585791, 4.758154], [6.338057, 0.001356, 6.342153], [7.922056, 1.585791, 7.926151], [6.338057, 0.001356, 9.511588], [7.914869, 1.586268, 11.094841], [6.338057, 3.16952, 0.004553], [7.922056, 4.754957, 1.588988], [6.338057, 3.170703, 3.1739], [7.920795, 4.756218, 4.759415], [6.338057, 3.171751, 6.342153], [7.920795, 4.756218, 7.92489], [6.338057, 3.170703, 9.510406], [7.922056, 4.754957, 11.095317], [6.338057, 6.338956, 0.004553], [7.922056, 7.922954, 1.588988], [6.338057, 6.338956, 3.174948], [7.920795, 7.921693, 4.759415], [6.338057, 6.338956, 6.342153], [7.920795, 7.921693, 7.92489], [6.338057, 6.338956, 9.509357], [7.922056, 7.922954, 11.095317], [6.338057, 9.508391, 0.004553], [7.914869, 11.091643, 1.589465], [6.338057, 9.507208, 3.1739], [7.922056, 11.09212, 4.758154], [6.338057, 9.50616, 6.342153], [7.922056, 11.09212, 7.926151], [6.338057, 9.507208, 9.510406], [7.914869, 11.091643, 11.094841], [9.521053, 0.001356, 0.004553], [11.056678, 1.620335, 1.623532], [9.502446, 0.001356, 3.177764], [11.090745, 1.586268, 4.765341], [9.507493, 0.001356, 6.342153], [11.090745, 1.586268, 7.918964], [9.502446, 0.001356, 9.506542], [11.056678, 1.620335, 11.060773], [9.502446, 3.174567, 0.004553], [11.090745, 4.762144, 1.589465], [9.503888, 3.173125, 3.176322], [11.091222, 4.754957, 4.758154], [9.50631, 3.170703, 6.342153], [11.091222, 4.754957, 7.926151], [9.503888, 3.173125, 9.507984], [11.090745, 4.762144, 11.094841], [9.507493, 6.338956, 0.004553], [11.090745, 7.915767, 1.589465], [9.50631, 6.338956, 3.1739], [11.091222, 7.922954, 4.758154], [9.505262, 6.338956, 6.342153], [11.091222, 7.922954, 7.926151], [9.50631, 6.338956, 9.510406], [11.090745, 7.915767, 11.094841], [9.502446, 9.503344, 0.004553], [11.056678, 11.057576, 1.623532], [9.503888, 9.504786, 3.176322], [11.090745, 11.091643, 4.765341], [9.50631, 9.507208, 6.342153], [11.090745, 11.091643, 7.918964], [9.503888, 9.504786, 9.507984], [11.056678, 11.057576, 11.060773]]}, "relaxed_by_dft_angstrom": {"symbols": ["In", "W", "W", "W", "W", "W", "W", "W", "W", "W", "W", "W", "W", "W", "W", "W", "W", "W", "W", "W", "W", "W", "W", "W", "W", "W", "W", "W", "W", "W", "W", "W", "W", "W", "W", "W", "W", "W", "W", "W", "W", "W", "W", "W", "W", "W", "W", "W", "W", "W", "W", "W", "W", "W", "W", "W", "W", "W", "W", "W", "W", "W", "W", "W", "W", "W", "W", "W", "W", "W", "W", "W", "W", "W", "W", "W", "W", "W", "W", "W", "W", "W", "W", "W", "W", "W", "W", "W", "W", "W", "W", "W", "W", "W", "W", "W", "W", "W", "W", "W", "W", "W", "W", "W", "W", "W", "W", "W", "W", "W", "W", "W", "W", "W", "W", "W", "W", "W", "W", "W", "W", "W", "W", "W", "W", "W", "W", "W"], "cell": [[12.6752, 0.0, 0.0], [0.0, 12.6752, 0.0], [0.0, 0.0, 12.6752]], "positions": [[0.000457, 0.001356, 0.004553], [1.62312, 1.624019, 1.627216], [0.000457, 0.001356, 3.154334], [1.585432, 1.586331, 4.765775], [0.000457, 0.001356, 6.342153], [1.585432, 1.586331, 7.918531], [0.000457, 0.001356, 9.529971], [1.62312, 1.624019, 11.05709], [0.000457, 3.151137, 0.004553], [1.585432, 4.762578, 1.589528], [0.000457, 3.17849, 3.181687], [1.585199, 4.755084, 4.758281], [0.000457, 3.170293, 6.342153], [1.585199, 4.755084, 7.926025], [0.000457, 3.17849, 9.502618], [1.585432, 4.762578, 11.094778], [0.000457, 6.338956, 0.004553], [1.585432, 7.915333, 1.589528], [0.000457, 6.338956, 3.17349], [1.585199, 7.922828, 4.758281], [0.000457, 6.338956, 6.342153], [1.585199, 7.922828, 7.926025], [0.000457, 6.338956, 9.510816], [1.585432, 7.915333, 11.094778], [0.000457, 9.526774, 0.004553], [1.62312, 11.053893, 1.627216], [0.000457, 9.499421, 3.181687], [1.585432, 11.09158, 4.765775], [0.000457, 9.507618, 6.342153], [1.585432, 11.09158, 7.918531], [0.000457, 9.499421, 9.502618], [1.62312, 11.053893, 11.05709], [3.150239, 0.001356, 0.004553], [4.761679, 1.586331, 1.589528], [3.177592, 0.001356, 3.181687], [4.754185, 1.586098, 4.758281], [3.169394, 0.001356, 6.342153], [4.754185, 1.586098, 7.926025], [3.177592, 0.001356, 9.502618], [4.761679, 1.586331, 11.094778], [3.177592, 3.17849, 0.004553], [4.754185, 4.755084, 1.589295], [3.172967, 3.173866, 3.177063], [4.755022, 4.75592, 4.759117], [3.169376, 3.170275, 6.342153], [4.755022, 4.75592, 7.925188], [3.172967, 3.173866, 9.507243], [4.754185, 4.755084, 11.095011], [3.169394, 6.338956, 0.004553], [4.754185, 7.922828, 1.589295], [3.169376, 6.338956, 3.173472], [4.755022, 7.921991, 4.759117], [3.173489, 6.338956, 6.342153], [4.755022, 7.921991, 7.925188], [3.169376, 6.338956, 9.510834], [4.754185, 7.922828, 11.095011], [3.177592, 9.499421, 0.004553], [4.761679, 11.09158, 1.589528], [3.172967, 9.504045, 3.177063], [4.754185, 11.091813, 4.758281], [3.169376, 9.507636, 6.342153], [4.754185, 11.091813, 7.926025], [3.172967, 9.504045, 9.507243], [4.761679, 11.09158, 11.094778], [6.338057, 0.001356, 0.004553], [7.914435, 1.586331, 1.589528], [6.338057, 0.001356, 3.17349], [7.921929, 1.586098, 4.758281], [6.338057, 0.001356, 6.342153], [7.921929, 1.586098, 7.926025], [6.338057, 0.001356, 9.510816], [7.914435, 1.586331, 11.094778], [6.338057, 3.170293, 0.004553], [7.921929, 4.755084, 1.589295], [6.338057, 3.170275, 3.173472], [7.921093, 4.75592, 4.759117], [6.338057, 3.174388, 6.342153], [7.921093, 4.75592, 7.925188], [6.338057, 3.170275, 9.510834], [7.921929, 4.755084, 11.095011], [6.338057, 6.338956, 0.004553], [7.921929, 7.922828, 1.589295], [6.338057, 6.338956, 3.177585], [7.921093, 7.921991, 4.759117], [6.338057, 6.338956, 6.342153], [7.921093, 7.921991, 7.925188], [6.338057, 6.338956, 9.506721], [7.921929, 7.922828, 11.095011], [6.338057, 9.507618, 0.004553], [7.914435, 11.09158, 1.589528], [6.338057, 9.507636, 3.173472], [7.921929, 11.091813, 4.758281], [6.338057, 9.503523, 6.342153], [7.921929, 11.091813, 7.926025], [6.338057, 9.507636, 9.510834], [7.914435, 11.09158, 11.094778], [9.525876, 0.001356, 0.004553], [11.052994, 1.624019, 1.627216], [9.498523, 0.001356, 3.181687], [11.090682, 1.586331, 4.765775], [9.50672, 0.001356, 6.342153], [11.090682, 1.586331, 7.918531], [9.498523, 0.001356, 9.502618], [11.052994, 1.624019, 11.05709], [9.498523, 3.17849, 0.004553], [11.090682, 4.762578, 1.589528], [9.503147, 3.173866, 3.177063], [11.090915, 4.755084, 4.758281], [9.506738, 3.170275, 6.342153], [11.090915, 4.755084, 7.926025], [9.503147, 3.173866, 9.507243], [11.090682, 4.762578, 11.094778], [9.50672, 6.338956, 0.004553], [11.090682, 7.915333, 1.589528], [9.506738, 6.338956, 3.173472], [11.090915, 7.922828, 4.758281], [9.502625, 6.338956, 6.342153], [11.090915, 7.922828, 7.926025], [9.506738, 6.338956, 9.510834], [11.090682, 7.915333, 11.094778], [9.498523, 9.499421, 0.004553], [11.052994, 11.053893, 1.627216], [9.503147, 9.504045, 3.177063], [11.090682, 11.09158, 4.765775], [9.506738, 9.507636, 6.342153], [11.090682, 11.09158, 7.918531], [9.503147, 9.504045, 9.507243], [11.052994, 11.053893, 11.05709]]}}, {"cell": "clean Σ3(111) tilt boundary", "k_mesh": [5, 5, 2], "energy_eV": -998118.0298213629, "stress_GPa": [[3.2011, 0.0045, -0.0], [0.0045, 3.2063, 0.0], [-0.0, 0.0, 0.6049]], "total_site_moment_bohr_magnetons": 0.0, "start_made_by": "relaxation in the learned potential PET-OMat", "start_angstrom": {"symbols": ["W", "W", "W", "W", "W", "W", "W", "W", "W", "W", "W", "W", "W", "W", "W", "W", "W", "W", "W", "W", "W", "W", "W", "W", "W", "W", "W", "W", "W", "W", "W", "W", "W", "W", "W", "W", "W", "W", "W", "W", "W", "W", "W", "W", "W", "W", "W", "W", "W", "W", "W", "W", "W", "W", "W", "W", "W", "W", "W", "W", "W", "W", "W", "W", "W", "W", "W", "W", "W", "W", "W", "W", "W", "W", "W", "W", "W", "W", "W", "W", "W", "W", "W", "W", "W", "W", "W", "W", "W", "W", "W", "W", "W", "W", "W", "W"], "cell": [[8.96272, -0.0, -0.0], [4.48136, 7.761943, -0.0], [-2.24068, 1.293657, 22.683283]], "positions": [[3.373783, 1.951391, 17.48035], [5.614534, 3.245007, 18.725477], [7.855053, 4.538757, 19.48855], [3.374066, 1.951228, 20.377689], [5.614447, 3.245057, 21.345914], [7.854928, 4.538829, 22.229298], [1.132801, 0.657908, 0.478503], [3.373283, 1.95168, 1.361887], [5.613664, 3.245509, 2.330112], [1.132676, 0.65798, 3.219251], [3.373195, 1.95173, 3.982324], [5.613946, 3.245346, 5.227451], [5.614208, 3.245195, 16.236951], [3.373164, 4.539063, 15.473301], [3.37325, 1.951699, 14.583852], [5.613972, 3.245331, 13.614098], [3.37338, 4.538938, 12.741907], [3.373524, 1.95154, 11.819066], [5.614205, 3.245197, 10.888735], [1.132989, 0.657799, 9.965894], [3.373757, 1.951406, 9.093703], [5.614479, 3.245039, 8.123949], [1.133206, 0.657674, 7.2345], [3.373521, 1.951542, 6.47085], [5.614463, 5.832362, 17.48035], [7.855214, 7.125979, 18.725477], [10.095733, 8.419729, 19.48855], [5.614745, 5.832199, 20.377689], [7.855127, 7.126029, 21.345914], [10.095608, 8.419801, 22.229298], [3.373481, 4.538879, 0.478503], [5.613963, 5.832651, 1.361887], [7.854344, 7.126481, 2.330112], [3.373356, 4.538952, 3.219251], [5.613875, 5.832702, 3.982324], [7.854626, 7.126318, 5.227451], [7.854888, 7.126167, 16.236951], [5.613844, 8.420034, 15.473301], [5.61393, 5.83267, 14.583852], [7.854652, 7.126303, 13.614098], [5.61406, 8.419909, 12.741907], [5.614204, 5.832512, 11.819066], [7.854885, 7.126169, 10.888735], [3.373669, 4.538771, 9.965894], [5.614437, 5.832377, 9.093703], [7.855159, 7.12601, 8.123949], [3.373886, 4.538646, 7.2345], [5.614201, 5.832514, 6.47085], [-1.107577, 1.951391, 17.48035], [1.133174, 3.245007, 18.725477], [3.373693, 4.538757, 19.48855], [-1.107294, 1.951228, 20.377689], [1.133087, 3.245057, 21.345914], [3.373568, 4.538829, 22.229298], [5.614161, 0.657908, 0.478503], [7.854642, 1.95168, 1.361887], [10.095024, 3.245509, 2.330112], [5.614036, 0.65798, 3.219251], [7.854555, 1.95173, 3.982324], [10.095306, 3.245346, 5.227451], [1.132848, 3.245195, 16.236951], [7.854524, 4.539063, 15.473301], [7.85461, 1.951699, 14.583852], [1.132612, 3.245331, 13.614098], [7.85474, 4.538938, 12.741907], [7.854884, 1.95154, 11.819066], [1.132845, 3.245197, 10.888735], [5.614349, 0.657799, 9.965894], [7.855117, 1.951406, 9.093703], [1.133119, 3.245039, 8.123949], [5.614566, 0.657674, 7.2345], [7.854881, 1.951542, 6.47085], [1.133103, 5.832362, 17.48035], [3.373854, 7.125979, 18.725477], [5.614373, 8.419729, 19.48855], [1.133386, 5.832199, 20.377689], [3.373767, 7.126029, 21.345914], [5.614248, 8.419801, 22.229298], [7.854841, 4.538879, 0.478503], [10.095322, 5.832651, 1.361887], [12.335704, 7.126481, 2.330112], [7.854716, 4.538952, 3.219251], [10.095235, 5.832702, 3.982324], [12.335986, 7.126318, 5.227451], [3.373528, 7.126167, 16.236951], [10.095204, 8.420034, 15.473301], [10.09529, 5.83267, 14.583852], [3.373292, 7.126303, 13.614098], [10.09542, 8.419909, 12.741907], [10.095564, 5.832512, 11.819066], [3.373525, 7.126169, 10.888735], [7.855029, 4.538771, 9.965894], [10.095797, 5.832377, 9.093703], [3.373799, 7.12601, 8.123949], [7.855245, 4.538646, 7.2345], [10.095561, 5.832514, 6.47085]]}, "relaxed_by_dft_angstrom": {"symbols": ["W", "W", "W", "W", "W", "W", "W", "W", "W", "W", "W", "W", "W", "W", "W", "W", "W", "W", "W", "W", "W", "W", "W", "W", "W", "W", "W", "W", "W", "W", "W", "W", "W", "W", "W", "W", "W", "W", "W", "W", "W", "W", "W", "W", "W", "W", "W", "W", "W", "W", "W", "W", "W", "W", "W", "W", "W", "W", "W", "W", "W", "W", "W", "W", "W", "W", "W", "W", "W", "W", "W", "W", "W", "W", "W", "W", "W", "W", "W", "W", "W", "W", "W", "W", "W", "W", "W", "W", "W", "W", "W", "W", "W", "W", "W", "W"], "cell": [[8.96272, 0.0, 0.0], [4.48136, 7.761943, 0.0], [-2.24068, 1.293657, 22.683283]], "positions": [[3.37345, 1.951583, 17.48807], [5.614173, 3.245215, 18.728719], [7.8549, 4.538845, 19.471028], [3.373553, 1.951524, 20.388191], [5.614162, 3.245222, 21.335154], [7.854886, 4.538853, 22.244527], [1.132843, 0.657884, 0.463274], [3.373567, 1.951516, 1.372647], [5.614177, 3.245213, 2.31961], [1.132829, 0.657892, 3.236773], [3.373556, 1.951522, 3.979082], [5.61428, 3.245154, 5.219731], [5.614155, 3.245226, 16.237531], [3.373458, 4.538893, 15.479676], [3.373469, 1.951572, 14.577424], [5.614112, 3.245251, 13.626086], [3.373487, 4.538876, 12.730171], [3.373558, 1.951521, 11.828872], [5.614171, 3.245217, 10.878929], [1.132883, 0.657861, 9.97763], [3.373617, 1.951486, 9.081715], [5.614261, 3.245165, 8.130377], [1.132911, 0.657844, 7.228125], [3.373575, 1.951511, 6.47027], [5.61413, 5.832555, 17.48807], [7.854853, 7.126187, 18.728719], [10.09558, 8.419817, 19.471028], [5.614233, 5.832495, 20.388191], [7.854842, 7.126193, 21.335154], [10.095566, 8.419825, 22.244527], [3.373523, 4.538855, 0.463274], [5.614247, 5.832487, 1.372647], [7.854857, 7.126185, 2.31961], [3.373509, 4.538863, 3.236773], [5.614236, 5.832494, 3.979082], [7.85496, 7.126125, 5.219731], [7.854835, 7.126198, 16.237531], [5.614138, 8.419864, 15.479676], [5.614149, 5.832544, 14.577424], [7.854792, 7.126222, 13.626086], [5.614167, 8.419848, 12.730171], [5.614238, 5.832492, 11.828872], [7.854851, 7.126188, 10.878929], [3.373563, 4.538832, 9.97763], [5.614297, 5.832458, 9.081715], [7.854941, 7.126136, 8.130377], [3.373591, 4.538816, 7.228125], [5.614255, 5.832483, 6.47027], [-1.10791, 1.951583, 17.48807], [1.132813, 3.245215, 18.728719], [3.37354, 4.538845, 19.471028], [-1.107807, 1.951524, 20.388191], [1.132802, 3.245222, 21.335154], [3.373526, 4.538853, 22.244527], [5.614203, 0.657884, 0.463274], [7.854927, 1.951516, 1.372647], [10.095537, 3.245213, 2.31961], [5.614189, 0.657892, 3.236773], [7.854916, 1.951522, 3.979082], [10.09564, 3.245154, 5.219731], [1.132795, 3.245226, 16.237531], [7.854818, 4.538893, 15.479676], [7.854829, 1.951572, 14.577424], [1.132752, 3.245251, 13.626086], [7.854847, 4.538876, 12.730171], [7.854918, 1.951521, 11.828872], [1.132811, 3.245217, 10.878929], [5.614243, 0.657861, 9.97763], [7.854977, 1.951486, 9.081715], [1.132901, 3.245165, 8.130377], [5.614271, 0.657844, 7.228125], [7.854935, 1.951511, 6.47027], [1.13277, 5.832555, 17.48807], [3.373493, 7.126187, 18.728719], [5.61422, 8.419817, 19.471028], [1.132873, 5.832495, 20.388191], [3.373482, 7.126193, 21.335154], [5.614206, 8.419825, 22.244527], [7.854883, 4.538855, 0.463274], [10.095607, 5.832487, 1.372647], [12.336217, 7.126185, 2.31961], [7.854869, 4.538863, 3.236773], [10.095596, 5.832494, 3.979082], [12.33632, 7.126125, 5.219731], [3.373475, 7.126198, 16.237531], [10.095498, 8.419864, 15.479676], [10.095509, 5.832544, 14.577424], [3.373432, 7.126222, 13.626086], [10.095527, 8.419848, 12.730171], [10.095598, 5.832492, 11.828872], [3.373491, 7.126188, 10.878929], [7.854923, 4.538832, 9.97763], [10.095657, 5.832458, 9.081715], [3.373581, 7.126136, 8.130377], [7.854951, 4.538816, 7.228125], [10.095615, 5.832483, 6.47027]]}}, {"cell": "Σ3(111) tilt boundary with one In", "site": "in place of one W, 0.0 Å from site 3, 14 neighbours at 2.92–3.27 Å and the next at 4.48", "energy_from_the_grain_eV": -1.496, "k_mesh": [5, 5, 2], "energy_eV": -993332.2811710613, "stress_GPa": [[2.3579, 0.002, -0.0031], [0.002, 2.3602, 0.0018], [-0.0031, 0.0018, 0.0628]], "total_site_moment_bohr_magnetons": 0.0, "start_made_by": "relaxation in the learned potential PET-OMat", "start_angstrom": {"symbols": ["W", "W", "W", "W", "W", "W", "W", "W", "W", "W", "W", "W", "W", "W", "W", "W", "W", "W", "W", "W", "W", "W", "W", "W", "W", "W", "W", "W", "W", "W", "W", "W", "W", "W", "W", "W", "W", "W", "W", "W", "W", "W", "W", "W", "W", "W", "W", "W", "W", "W", "W", "W", "W", "W", "W", "W", "W", "W", "W", "In", "W", "W", "W", "W", "W", "W", "W", "W", "W", "W", "W", "W", "W", "W", "W", "W", "W", "W", "W", "W", "W", "W", "W", "W", "W", "W", "W", "W", "W", "W", "W", "W", "W", "W", "W", "W"], "cell": [[8.96272, 0.0, 0.0], [4.48136, 7.761943, 0.0], [-2.24068, 1.293657, 22.683283]], "positions": [[3.374887, 1.955194, 17.491647], [5.615874, 3.248492, 18.731121], [7.85647, 4.54238, 19.46793], [3.375531, 1.954824, 20.386516], [5.616059, 3.248827, 21.334218], [7.856801, 4.542189, 22.24098], [1.134732, 0.662567, 0.45909], [3.381423, 1.951422, 1.365448], [5.616331, 3.261775, 2.301976], [1.134793, 0.660855, 3.242867], [3.426628, 1.925322, 3.963311], [5.615617, 3.271151, 5.223981], [5.613976, 3.249917, 16.242954], [3.373461, 4.543452, 15.487743], [3.373813, 1.955815, 14.587133], [5.614323, 3.24975, 13.635138], [3.372784, 4.542502, 12.740891], [3.373934, 1.955746, 11.839269], [5.614519, 3.253559, 10.892449], [1.133108, 0.6634, 9.990941], [3.379847, 1.95233, 9.098224], [5.614133, 3.262314, 8.157706], [1.13237, 0.661838, 7.23232], [3.422854, 1.927502, 6.495536], [5.615376, 5.836277, 17.492216], [7.856712, 7.129738, 18.731121], [10.097422, 8.423194, 19.470094], [5.617192, 5.835228, 20.38723], [7.856515, 7.12941, 21.334218], [10.100886, 8.421195, 22.239863], [3.374258, 4.54154, 0.45909], [5.616058, 5.835883, 1.37706], [7.845437, 7.122701, 2.301976], [3.375772, 4.542343, 3.242867], [5.616454, 5.835655, 3.986628], [7.836961, 7.118631, 5.223981], [7.854529, 7.130669, 16.242954], [5.614037, 8.424245, 15.487743], [5.614418, 5.83683, 14.586765], [7.854848, 7.130452, 13.635138], [5.614522, 8.425307, 12.740891], [5.614684, 5.836676, 11.840001], [7.851647, 7.128378, 10.892449], [3.372725, 4.54253, 9.990941], [5.614456, 5.836808, 9.086965], [7.843872, 7.124335, 8.157706], [3.373707, 4.543949, 7.23232], [5.613799, 5.837187, 6.473767], [-1.106455, 1.955002, 17.49213], [1.134843, 3.248484, 18.731226], [3.375166, 4.54263, 19.470046], [-1.105852, 1.955951, 20.387161], [1.134311, 3.248793, 21.334243], [3.375494, 4.546166, 22.239806], [5.616147, 0.661203, 0.454696], [7.85047, 1.951433, 1.365349], [10.097727, 3.24839, 2.294457], [5.615879, 0.661358, 3.233526], [7.806526, 1.925022, 3.962513], [10.097241, 3.248671, 5.224569], [1.132635, 3.24976, 16.242788], [7.854619, 4.543449, 15.487757], [7.854913, 1.95579, 14.587214], [1.132937, 3.249586, 13.635842], [7.856346, 4.542453, 12.740907], [7.855297, 1.955716, 11.839419], [1.133111, 3.249485, 10.89102], [5.614483, 0.662163, 9.994384], [7.848688, 1.952239, 9.098521], [1.132659, 3.249747, 8.165287], [5.613806, 0.662553, 7.238818], [7.804905, 1.927655, 6.495292], [1.134383, 5.836248, 17.49213], [3.375342, 7.129561, 18.731116], [5.615601, 8.423178, 19.470046], [1.133863, 5.83525, 20.387161], [3.375195, 7.129645, 21.334038], [5.612703, 8.421126, 22.239806], [7.857933, 4.541536, 0.459486], [10.097297, 5.843052, 1.365349], [12.34975, 7.122813, 2.302236], [7.857025, 4.54206, 3.243778], [10.098197, 5.894313, 3.962513], [12.357757, 7.11819, 5.224276], [3.37335, 7.130711, 16.242814], [10.095349, 8.424392, 15.487784], [10.095744, 5.837025, 14.587214], [3.37381, 7.130446, 13.635094], [10.09587, 8.424092, 12.741327], [10.096002, 5.836729, 11.839419], [3.377454, 7.128341, 10.892424], [7.856117, 4.542584, 9.99092], [10.095706, 5.84419, 9.098521], [3.384404, 7.124329, 8.157626], [7.853893, 4.543868, 7.232503], [10.095107, 5.8944, 6.495292]]}, "relaxed_by_dft_angstrom": {"symbols": ["W", "W", "W", "W", "W", "W", "W", "W", "W", "W", "W", "W", "W", "W", "W", "W", "W", "W", "W", "W", "W", "W", "W", "W", "W", "W", "W", "W", "W", "W", "W", "W", "W", "W", "W", "W", "W", "W", "W", "W", "W", "W", "W", "W", "W", "W", "W", "W", "W", "W", "W", "W", "W", "W", "W", "W", "W", "W", "W", "In", "W", "W", "W", "W", "W", "W", "W", "W", "W", "W", "W", "W", "W", "W", "W", "W", "W", "W", "W", "W", "W", "W", "W", "W", "W", "W", "W", "W", "W", "W", "W", "W", "W", "W", "W", "W"], "cell": [[8.96272, 0.0, 0.0], [4.48136, 7.761943, 0.0], [-2.24068, 1.293657, 22.683283]], "positions": [[3.374391, 1.955481, 17.493205], [5.61397, 3.24684, 18.729448], [7.85643, 4.542404, 19.47], [3.375546, 1.954814, 20.385003], [5.612672, 3.24679, 21.334104], [7.856763, 4.542211, 22.232316], [1.134711, 0.665577, 0.464041], [3.385123, 1.949285, 1.358417], [5.615873, 3.259914, 2.309598], [1.134566, 0.664026, 3.237011], [3.428444, 1.924274, 3.961974], [5.615294, 3.281363, 5.223994], [5.615711, 3.250833, 16.243249], [3.373899, 4.543776, 15.491048], [3.374563, 1.955382, 14.591049], [5.614248, 3.251007, 13.634981], [3.372075, 4.54201, 12.745831], [3.375651, 1.954754, 11.840174], [5.614375, 3.253673, 10.895937], [1.133066, 0.666496, 9.986008], [3.384744, 1.949504, 9.104608], [5.614502, 3.259979, 8.150907], [1.133253, 0.664987, 7.23329], [3.426661, 1.925303, 6.496899], [5.614876, 5.836565, 17.489265], [7.857191, 7.132213, 18.729448], [10.098589, 8.422521, 19.470678], [5.618282, 5.834599, 20.379813], [7.856585, 7.133361, 21.334104], [10.101806, 8.420664, 22.235771], [3.371641, 4.540053, 0.464041], [5.615903, 5.835973, 1.381063], [7.84682, 7.124028, 2.309598], [3.372912, 4.540955, 3.237011], [5.615701, 5.836089, 3.984577], [7.827955, 7.113804, 5.223994], [7.854604, 7.128708, 16.243249], [5.613976, 8.423703, 15.491048], [5.61378, 5.837198, 14.584918], [7.853721, 7.129889, 13.634981], [5.614594, 8.426166, 12.745831], [5.614488, 5.836789, 11.830706], [7.851476, 7.128446, 10.895937], [3.370022, 4.541019, 9.986008], [5.614437, 5.836819, 9.083108], [7.846078, 7.125183, 8.150907], [3.371423, 4.541611, 7.23329], [5.614736, 5.836646, 6.475953], [-1.10701, 1.955025, 17.492954], [1.136775, 3.24737, 18.72888], [3.375533, 4.543785, 19.470141], [-1.105973, 1.957178, 20.380415], [1.137972, 3.246678, 21.333898], [3.375403, 4.547372, 22.235611], [5.615894, 0.661349, 0.458466], [7.846887, 1.949258, 1.358141], [10.097349, 3.248609, 2.304755], [5.615763, 0.661425, 3.229175], [7.803161, 1.924258, 3.961604], [10.096391, 3.249161, 5.227444], [1.131773, 3.250257, 16.242425], [7.854978, 4.543242, 15.489183], [7.854177, 1.954801, 14.589494], [1.133162, 3.249456, 13.634076], [7.856698, 4.542249, 12.745277], [7.853116, 1.954886, 11.839918], [1.133014, 3.249541, 10.899476], [5.61447, 0.662171, 9.993473], [7.844356, 1.949351, 9.104375], [1.13331, 3.24937, 8.156697], [5.614666, 0.662058, 7.240746], [7.802688, 1.925294, 6.496566], [1.134086, 5.836717, 17.492954], [3.375024, 7.129745, 18.732876], [5.614785, 8.422283, 19.470141], [1.13274, 5.834742, 20.380415], [3.375352, 7.129555, 21.342475], [5.611614, 8.420602, 22.235611], [7.860252, 4.540197, 0.464278], [10.097389, 5.847241, 1.358141], [12.347814, 7.123931, 2.309494], [7.858651, 4.541121, 3.236575], [10.097176, 5.897609, 3.961604], [12.364793, 7.114128, 5.224002], [3.374195, 7.130223, 16.246252], [10.096198, 8.423902, 15.490622], [10.096233, 5.838156, 14.589494], [3.374963, 7.12978, 13.634958], [10.0956, 8.424247, 12.744796], [10.095629, 5.839032, 11.839918], [3.377323, 7.128417, 10.896259], [7.858978, 4.540933, 9.98574], [10.096043, 5.849386, 9.104375], [3.382892, 7.125202, 8.150772], [7.85785, 4.541584, 7.233314], [10.096043, 5.897501, 6.496566]]}}, {"cell": "Σ3(111) tilt boundary with one In", "site": "in place of one W, 0.3 Å from site 2, 13 neighbours at 2.74–3.38 Å and the next at 3.69", "energy_from_the_grain_eV": -0.963, "k_mesh": [5, 5, 2], "energy_eV": -993331.748353886, "stress_GPa": [[2.3556, 0.0014, 0.0003], [0.0014, 2.3572, -0.0002], [0.0003, -0.0002, 0.0615]], "total_site_moment_bohr_magnetons": 0.0, "start_made_by": "relaxation in the learned potential PET-OMat", "start_angstrom": {"symbols": ["W", "W", "W", "W", "W", "W", "W", "W", "W", "In", "W", "W", "W", "W", "W", "W", "W", "W", "W", "W", "W", "W", "W", "W", "W", "W", "W", "W", "W", "W", "W", "W", "W", "W", "W", "W", "W", "W", "W", "W", "W", "W", "W", "W", "W", "W", "W", "W", "W", "W", "W", "W", "W", "W", "W", "W", "W", "W", "W", "W", "W", "W", "W", "W", "W", "W", "W", "W", "W", "W", "W", "W", "W", "W", "W", "W", "W", "W", "W", "W", "W", "W", "W", "W", "W", "W", "W", "W", "W", "W", "W", "W", "W", "W", "W", "W"], "cell": [[8.96272, 0.0, 0.0], [4.48136, 7.761943, 0.0], [-2.24068, 1.293657, 22.683283]], "positions": [[3.374933, 1.954607, 17.488776], [5.619875, 3.246364, 18.727503], [7.85594, 4.541429, 19.474177], [3.374852, 1.958614, 20.386147], [5.61228, 3.25075, 21.329967], [7.856129, 4.545169, 22.246964], [1.134363, 0.661448, 0.450494], [3.360239, 1.947318, 1.368462], [5.615799, 3.248718, 2.273983], [1.134816, 0.661187, 3.658455], [3.471476, 2.010592, 3.989541], [5.615157, 3.249089, 5.208423], [5.614101, 3.249699, 16.237686], [3.373943, 4.543054, 15.481162], [3.374341, 1.955293, 14.580021], [5.614856, 3.249264, 13.627466], [3.374318, 4.542838, 12.732488], [3.374526, 1.955448, 11.832506], [5.615007, 3.249176, 10.880877], [1.133598, 0.661889, 9.986667], [3.374408, 1.955687, 9.087596], [5.61496, 3.249204, 8.12117], [1.133086, 0.662184, 7.251176], [3.36015, 1.947994, 6.481475], [5.616099, 5.836421, 17.488776], [7.856081, 7.12992, 18.730786], [10.097709, 8.424286, 19.474177], [5.612589, 5.834488, 20.386147], [7.855934, 7.130004, 21.334648], [10.094564, 8.422253, 22.246964], [3.373188, 4.54349, 0.447702], [5.615066, 5.852791, 1.368462], [7.869776, 7.122013, 2.320217], [3.378142, 4.540629, 3.220801], [5.615886, 5.72482, 3.989541], [7.884561, 7.113476, 5.218124], [7.855244, 7.130403, 16.240227], [5.614442, 8.42413, 15.482151], [5.615209, 5.836591, 14.580021], [7.855771, 7.130098, 13.628817], [5.615013, 8.423801, 12.734512], [5.615168, 5.836353, 11.832506], [7.85648, 7.129689, 10.881955], [3.37581, 4.541976, 9.98042], [5.614901, 5.836335, 9.087596], [7.858081, 7.128765, 8.135495], [3.376934, 4.541327, 7.23178], [5.614435, 5.85253, 6.481475], [-1.106438, 1.955174, 17.490739], [1.129757, 3.246356, 18.727744], [3.374547, 4.542705, 19.46155], [-1.106495, 1.955209, 20.405104], [1.136711, 3.250727, 21.330152], [3.374968, 4.542462, 22.246607], [5.615618, 0.659768, 0.447636], [7.870863, 1.946757, 1.3682], [10.096827, 3.264067, 2.321639], [5.61537, 0.665253, 3.220254], [7.760444, 2.010506, 3.987687], [10.097109, 3.281839, 5.219461], [1.133634, 3.249804, 16.237873], [7.855201, 4.542934, 15.481794], [7.855503, 1.955624, 14.579566], [1.133475, 3.249594, 13.628146], [7.855764, 4.542845, 12.732631], [7.85571, 1.955506, 11.832447], [1.133637, 3.250074, 10.881758], [5.615003, 0.66364, 9.980527], [7.855329, 1.955724, 9.087343], [1.133258, 3.252334, 8.135522], [5.614419, 0.666196, 7.231515], [7.869191, 1.947722, 6.480118], [1.133675, 5.836474, 17.488676], [3.374823, 7.134925, 18.727744], [5.614194, 8.424273, 19.474342], [1.137064, 5.834517, 20.386175], [3.374516, 7.126717, 21.330152], [5.617754, 8.422218, 22.24714], [7.857805, 4.54335, 0.447636], [10.097049, 5.836096, 1.372938], [12.32438, 7.122303, 2.321639], [7.852931, 4.540822, 3.220254], [10.096635, 5.836336, 3.986418], [12.30913, 7.113173, 5.219461], [3.373776, 7.129844, 16.237873], [10.096037, 8.424174, 15.481794], [10.095967, 5.836721, 14.579896], [3.373879, 7.130087, 13.628146], [10.096395, 8.423732, 12.732631], [10.096442, 5.836447, 11.831501], [3.373544, 7.129706, 10.881758], [7.854145, 4.541947, 9.980527], [10.096153, 5.836613, 9.084308], [3.371398, 7.128905, 8.135522], [7.851638, 4.541173, 7.231515], [10.095327, 5.83709, 6.472661]]}, "relaxed_by_dft_angstrom": {"symbols": ["W", "W", "W", "W", "W", "W", "W", "W", "W", "In", "W", "W", "W", "W", "W", "W", "W", "W", "W", "W", "W", "W", "W", "W", "W", "W", "W", "W", "W", "W", "W", "W", "W", "W", "W", "W", "W", "W", "W", "W", "W", "W", "W", "W", "W", "W", "W", "W", "W", "W", "W", "W", "W", "W", "W", "W", "W", "W", "W", "W", "W", "W", "W", "W", "W", "W", "W", "W", "W", "W", "W", "W", "W", "W", "W", "W", "W", "W", "W", "W", "W", "W", "W", "W", "W", "W", "W", "W", "W", "W", "W", "W", "W", "W", "W", "W"], "cell": [[8.96272, 0.0, 0.0], [4.48136, 7.761943, 0.0], [-2.24068, 1.293657, 22.683283]], "positions": [[3.374616, 1.952842, 17.489912], [5.624791, 3.243527, 18.722358], [7.856423, 4.544037, 19.481835], [3.374911, 1.959931, 20.378891], [5.611497, 3.251202, 21.33292], [7.856192, 4.545305, 22.23632], [1.134142, 0.661575, 0.447417], [3.353637, 1.942936, 1.370521], [5.61562, 3.248822, 2.272309], [1.134322, 0.661471, 3.576744], [3.477454, 2.014739, 3.998301], [5.615249, 3.249036, 5.178651], [5.610815, 3.251596, 16.235689], [3.374479, 4.542745, 15.479208], [3.37424, 1.954773, 14.582553], [5.614633, 3.249392, 13.624079], [3.374028, 4.543005, 12.736665], [3.37307, 1.954578, 11.832471], [5.614665, 3.249373, 10.886393], [1.133391, 0.662009, 9.980849], [3.377796, 1.957587, 9.09469], [5.614676, 3.249366, 8.107509], [1.133165, 0.662139, 7.269246], [3.349898, 1.941275, 6.488467], [5.617469, 5.837578, 17.489912], [7.855919, 7.130013, 18.725378], [10.095692, 8.422564, 19.481835], [5.611478, 5.833778, 20.378891], [7.856113, 7.129901, 21.336812], [10.094478, 8.422131, 22.23632], [3.374985, 4.542453, 0.452144], [5.615559, 5.860699, 1.370521], [7.876122, 7.118349, 2.32399], [3.373874, 4.543094, 3.200903], [5.615284, 5.717569, 3.998301], [7.8748, 7.119112, 5.224389], [7.856146, 7.129882, 16.236096], [5.613397, 8.424733, 15.483703], [5.615609, 5.836938, 14.582553], [7.855687, 7.130147, 13.629666], [5.614139, 8.424306, 12.739629], [5.615193, 5.838049, 11.832471], [7.856867, 7.129466, 10.888138], [3.378754, 4.540277, 9.980024], [5.61495, 5.832451, 9.09469], [7.860361, 7.127449, 8.143691], [3.375729, 4.542023, 7.234171], [5.615127, 5.864768, 6.488467], [-1.107071, 1.95554, 17.502392], [1.124714, 3.242957, 18.722638], [3.374545, 4.542707, 19.458991], [-1.106484, 1.955201, 20.396528], [1.138133, 3.25111, 21.332997], [3.37487, 4.542519, 22.241872], [5.615592, 0.661654, 0.452134], [7.877443, 1.942957, 1.370292], [10.096823, 3.27172, 2.323778], [5.615475, 0.660445, 3.20093], [7.753632, 2.01444, 3.99809], [10.096543, 3.27093, 5.223584], [1.137693, 3.252509, 16.2359], [7.855247, 4.541254, 15.482439], [7.855381, 1.955695, 14.586416], [1.133514, 3.249651, 13.627343], [7.855464, 4.542137, 12.737391], [7.856539, 1.955026, 11.832796], [1.133538, 3.250966, 10.888327], [5.614893, 0.667315, 9.979957], [7.851986, 1.957655, 9.095201], [1.133662, 3.25502, 8.143373], [5.615064, 0.663888, 7.234962], [7.879825, 1.941582, 6.487902], [1.13163, 5.837654, 17.488126], [3.375246, 7.140993, 18.722638], [5.616773, 8.422785, 19.482274], [1.138317, 5.833794, 20.378733], [3.374895, 7.125294, 21.332997], [5.617908, 8.422129, 22.236672], [7.856159, 4.54243, 0.452134], [10.096909, 5.836177, 1.360331], [12.31775, 7.11848, 2.323778], [7.857147, 4.543136, 3.20093], [10.09705, 5.836095, 4.005411], [12.318295, 7.119117, 5.223584], [3.373463, 7.124976, 16.2359], [10.097514, 8.424974, 15.482439], [10.095251, 5.837134, 14.580417], [3.373848, 7.130024, 13.627343], [10.096858, 8.424345, 12.737391], [10.095872, 5.836776, 11.830756], [3.372722, 7.129346, 10.888327], [7.850907, 4.540205, 9.979957], [10.096192, 5.836591, 9.09411], [3.369273, 7.127211, 8.143373], [7.85396, 4.54177, 7.234962], [10.095898, 5.83676, 6.487693]]}}, {"cell": "Σ3(111) tilt boundary with one In", "site": "in place of one W, 0.1 Å from site 1, with like sites only 2.49 Å apart, 11 neighbours at 2.55–3.03 Å and the next at 4.20", "energy_from_the_grain_eV": -0.362, "k_mesh": [5, 5, 2], "energy_eV": -993331.1415141259, "stress_GPa": [[2.5666, 0.004, -0.0004], [0.004, 2.5712, 0.0003], [-0.0004, 0.0003, -0.3119]], "total_site_moment_bohr_magnetons": 0.0, "start_made_by": "relaxation in the learned potential PET-OMat", "start_angstrom": {"symbols": ["W", "In", "W", "W", "W", "W", "W", "W", "W", "W", "W", "W", "W", "W", "W", "W", "W", "W", "W", "W", "W", "W", "W", "W", "W", "W", "W", "W", "W", "W", "W", "W", "W", "W", "W", "W", "W", "W", "W", "W", "W", "W", "W", "W", "W", "W", "W", "W", "W", "W", "W", "W", "W", "W", "W", "W", "W", "W", "W", "W", "W", "W", "W", "W", "W", "W", "W", "W", "W", "W", "W", "W", "W", "W", "W", "W", "W", "W", "W", "W", "W", "W", "W", "W", "W", "W", "W", "W", "W", "W", "W", "W", "W", "W", "W", "W"], "cell": [[8.96272, 0.0, 0.0], [4.48136, 7.761943, 0.0], [-2.24068, 1.293657, 22.683283]], "positions": [[3.324274, 1.925501, 17.433406], [5.616169, 3.248504, 18.763537], [7.917201, 4.578212, 19.508086], [3.386887, 1.96255, 20.38565], [5.614731, 3.249335, 21.419128], [7.859967, 4.54475, 22.259414], [1.138271, 0.659191, 0.4841], [3.374578, 1.951078, 1.383027], [5.614772, 3.249311, 2.333652], [1.133028, 0.662219, 3.248379], [3.374954, 1.955533, 3.988114], [5.614869, 3.249255, 5.228511], [5.614216, 3.249632, 16.20953], [3.38042, 4.539315, 15.483371], [3.373516, 1.955272, 14.563392], [5.614729, 3.249336, 13.615171], [3.373543, 4.543286, 12.726788], [3.375145, 1.955885, 11.827232], [5.614837, 3.249274, 10.875002], [1.133853, 0.661742, 9.977603], [3.373719, 1.955316, 9.0836], [5.614679, 3.249366, 8.13456], [1.133706, 0.661826, 7.231786], [3.373918, 1.955915, 6.476469], [5.615975, 5.894846, 17.433406], [7.861794, 7.126621, 18.734725], [10.096484, 8.352841, 19.508086], [5.615198, 5.822097, 20.38565], [7.843989, 7.1369, 21.354917], [10.096845, 8.419138, 22.259414], [3.374824, 4.542546, 0.476906], [5.618978, 5.838494, 1.383027], [7.856281, 7.129804, 2.336053], [3.374536, 4.542711, 3.248235], [5.615307, 5.83594, 3.988114], [7.856334, 7.129773, 5.228831], [7.848808, 7.134119, 16.239427], [5.614965, 8.423828, 15.456862], [5.614815, 5.837315, 14.563392], [7.856661, 7.129584, 13.623825], [5.615072, 8.423767, 12.719228], [5.615099, 5.835598, 11.827232], [7.85655, 7.129648, 10.877593], [3.374081, 4.542974, 9.978374], [5.614877, 5.837117, 9.0836], [7.855686, 7.130148, 8.133469], [3.373867, 4.543098, 7.231875], [5.614459, 5.836646, 6.476469], [-1.056237, 1.926191, 17.434043], [1.133831, 3.254896, 18.734432], [3.313215, 4.578115, 19.507022], [-1.11927, 1.962584, 20.385641], [1.13423, 3.235169, 21.354602], [3.371092, 4.544699, 22.259389], [5.611635, 0.659191, 0.484404], [7.855937, 1.955374, 1.398667], [10.097735, 3.249302, 2.333699], [5.6162, 0.662217, 3.248598], [7.856342, 1.95514, 3.998682], [10.097806, 3.24929, 5.228746], [1.133242, 3.24168, 16.239269], [7.849029, 4.539264, 15.4827], [7.856097, 1.955281, 14.563931], [1.133495, 3.250555, 13.623963], [7.856466, 4.543361, 12.726741], [7.855057, 1.955883, 11.827815], [1.133843, 3.250266, 10.877801], [5.614838, 0.661442, 9.978539], [7.856211, 1.955215, 9.086221], [1.133793, 3.249456, 8.133914], [5.614003, 0.661786, 7.232361], [7.85495, 1.955944, 6.483302], [1.134388, 5.836062, 17.468014], [3.369464, 7.127127, 18.734432], [5.615457, 8.423544, 19.481137], [1.133975, 5.8363, 20.417432], [3.386748, 7.136645, 21.354602], [5.615522, 8.423507, 22.241994], [7.856313, 4.547088, 0.484404], [10.092921, 5.838479, 1.383144], [12.33762, 7.128899, 2.333699], [7.855976, 4.541621, 3.248598], [10.097361, 5.835917, 3.988229], [12.337667, 7.128844, 5.228746], [3.380616, 7.134245, 16.239269], [10.096129, 8.431354, 15.4827], [10.096419, 5.83646, 14.580734], [3.373057, 7.129589, 13.623963], [10.096299, 8.422865, 12.726741], [10.096424, 5.836457, 11.828998], [3.373481, 7.129432, 10.877801], [7.855965, 4.543188, 9.978539], [10.096374, 5.836485, 9.084497], [3.374158, 7.12988, 8.133914], [7.855249, 4.543739, 7.232361], [10.095702, 5.836874, 6.476566]]}, "relaxed_by_dft_angstrom": {"symbols": ["W", "In", "W", "W", "W", "W", "W", "W", "W", "W", "W", "W", "W", "W", "W", "W", "W", "W", "W", "W", "W", "W", "W", "W", "W", "W", "W", "W", "W", "W", "W", "W", "W", "W", "W", "W", "W", "W", "W", "W", "W", "W", "W", "W", "W", "W", "W", "W", "W", "W", "W", "W", "W", "W", "W", "W", "W", "W", "W", "W", "W", "W", "W", "W", "W", "W", "W", "W", "W", "W", "W", "W", "W", "W", "W", "W", "W", "W", "W", "W", "W", "W", "W", "W", "W", "W", "W", "W", "W", "W", "W", "W", "W", "W", "W", "W"], "cell": [[8.96272, 0.0, 0.0], [4.48136, 7.761943, 0.0], [-2.24068, 1.293657, 22.683283]], "positions": [[3.346692, 1.939395, 17.4203], [5.615353, 3.248976, 18.786069], [7.91947, 4.579168, 19.518841], [3.384342, 1.960794, 20.373499], [5.615349, 3.248978, 21.442018], [7.858276, 4.544018, 22.263666], [1.137505, 0.659634, 0.488229], [3.374581, 1.95294, 1.382577], [5.613534, 3.250026, 2.339367], [1.133374, 0.662019, 3.241371], [3.374637, 1.952573, 3.986828], [5.616017, 3.248593, 5.235099], [5.614754, 3.249322, 16.237444], [3.369915, 4.54538, 15.479733], [3.373168, 1.954851, 14.565403], [5.614956, 3.249205, 13.616248], [3.375767, 4.542001, 12.725797], [3.375897, 1.956377, 11.826009], [5.614376, 3.24954, 10.87918], [1.13395, 0.661686, 9.974538], [3.374329, 1.955609, 9.082703], [5.61493, 3.24922, 8.133941], [1.133949, 0.661687, 7.231452], [3.374525, 1.955608, 6.473983], [5.615153, 5.868484, 17.4203], [7.878067, 7.117226, 18.732742], [10.096791, 8.350399, 19.518841], [5.615445, 5.825178, 20.373499], [7.835233, 7.141956, 21.353165], [10.096635, 8.42097, 22.263666], [3.374716, 4.542608, 0.484887], [5.617367, 5.837559, 1.382577], [7.855934, 7.130004, 2.332959], [3.374799, 4.54256, 3.252524], [5.617713, 5.837693, 3.986828], [7.856051, 7.129937, 5.233378], [7.845763, 7.135876, 16.237445], [5.614905, 8.423863, 15.450336], [5.615005, 5.837827, 14.565403], [7.856635, 7.129599, 13.619549], [5.614899, 8.423867, 12.720603], [5.615048, 5.8347, 11.826009], [7.856313, 7.129786, 10.877997], [3.373599, 4.543253, 9.976698], [5.61493, 5.836443, 9.082703], [7.855163, 7.13045, 8.131431], [3.374471, 4.542749, 7.231238], [5.615028, 5.836274, 6.473983], [-1.079027, 1.939349, 17.41993], [1.134025, 3.274383, 18.732842], [3.311393, 4.579168, 19.519038], [-1.116167, 1.960792, 20.373436], [1.13402, 3.224951, 21.35307], [3.372432, 4.543926, 22.263583], [5.611877, 0.65966, 0.488403], [7.856249, 1.955194, 1.397531], [10.098537, 3.249913, 2.339124], [5.616088, 0.66227, 3.241409], [7.856143, 1.955255, 4.000189], [10.095832, 3.248744, 5.233669], [1.133728, 3.237668, 16.237588], [7.859952, 4.545403, 15.479859], [7.856612, 1.954984, 14.565658], [1.133506, 3.250463, 13.619552], [7.854065, 4.541951, 12.725538], [7.854006, 1.956489, 11.826603], [1.134025, 3.250292, 10.878059], [5.614598, 0.660915, 9.976915], [7.855601, 1.955568, 9.087845], [1.133605, 3.248729, 8.133134], [5.614623, 0.661722, 7.231894], [7.855408, 1.955679, 6.483606], [1.133895, 5.836346, 17.488285], [3.352685, 7.117216, 18.732842], [5.615389, 8.423583, 19.439647], [1.133988, 5.836293, 20.444445], [3.395492, 7.141936, 21.35307], [5.615451, 8.423548, 22.230121], [7.856028, 4.546644, 0.488403], [10.094768, 5.837413, 1.383051], [12.337493, 7.127899, 2.339124], [7.855873, 4.541691, 3.241409], [10.094315, 5.837674, 3.987354], [12.337153, 7.130826, 5.233669], [3.384333, 7.13583, 16.237588], [10.096273, 8.418825, 15.479859], [10.096134, 5.836624, 14.569521], [3.373141, 7.129625, 13.619552], [10.09632, 8.42565, 12.725538], [10.096152, 5.836614, 11.82862], [3.373549, 7.129262, 10.878059], [7.856302, 4.543659, 9.976915], [10.096471, 5.83643, 9.084323], [3.374693, 7.130407, 8.133134], [7.855615, 4.543235, 7.231894], [10.096344, 5.836503, 6.475259]]}}, {"cell": "clean Σ5(310) tilt boundary", "k_mesh": [4, 3, 2], "energy_eV": -1122879.6833611936, "stress_GPa": [[5.3505, -0.0, -0.0], [-0.0, 3.3657, -0.0], [-0.0, -0.0, 0.2856]], "total_site_moment_bohr_magnetons": 0.0, "start_made_by": "relaxation in the learned potential PET-OMat", "start_angstrom": {"symbols": ["W", "W", "W", "W", "W", "W", "W", "W", "W", "W", "W", "W", "W", "W", "W", "W", "W", "W", "W", "W", "W", "W", "W", "W", "W", "W", "W", "W", "W", "W", "W", "W", "W", "W", "W", "W", "W", "W", "W", "W", "W", "W", "W", "W", "W", "W", "W", "W", "W", "W", "W", "W", "W", "W", "W", "W", "W", "W", "W", "W", "W", "W", "W", "W", "W", "W", "W", "W", "W", "W", "W", "W", "W", "W", "W", "W", "W", "W", "W", "W", "W", "W", "W", "W", "W", "W", "W", "W", "W", "W", "W", "W", "W", "W", "W", "W", "W", "W", "W", "W", "W", "W", "W", "W", "W", "W", "W", "W"], "cell": [[9.5064, 0.0, 0.0], [0.0, 10.020625, -0.0], [0.0, 0.0, 18.675206]], "positions": [[2.373036, 4.049415, 14.532093], [3.667235, 2.016267, 15.774028], [3.725442, 5.015273, 16.673245], [2.123932, 3.023642, 17.701114], [0.545757, 0.999343, 0.038928], [3.714557, 4.023416, 1.012449], [2.123932, 1.999118, 2.02547], [2.141042, 5.017799, 3.053339], [3.667235, 3.006492, 3.952556], [1.078836, 2.016267, 13.290159], [2.605029, 0.00496, 12.390942], [2.622139, 3.023642, 11.363073], [1.031514, 0.999343, 10.350052], [8.953514, 9.033728, 9.376531], [2.622139, 1.999118, 8.363511], [1.020629, 0.007487, 7.335642], [1.078836, 3.006492, 6.436425], [2.373036, 0.973344, 5.19449], [3.957436, 9.059728, 14.532093], [5.251635, 7.02658, 15.774028], [5.309842, 0.00496, 16.673245], [3.708332, 8.033954, 17.701114], [2.130157, 6.009656, 0.038928], [5.298957, 9.033728, 1.012449], [3.708332, 7.00943, 2.02547], [3.725442, 0.007487, 3.053339], [5.251635, 8.016805, 3.952556], [2.663236, 7.02658, 13.290159], [4.189429, 5.015273, 12.390942], [4.206539, 8.033954, 11.363073], [2.615914, 6.009656, 10.350052], [1.031514, 4.023416, 9.376531], [4.206539, 7.00943, 8.363511], [2.605029, 5.017799, 7.335642], [2.663236, 8.016805, 6.436425], [3.957436, 5.983657, 5.19449], [5.541836, 4.049415, 14.532093], [6.836035, 2.016267, 15.774028], [6.894242, 5.015273, 16.673245], [5.292732, 3.023642, 17.701114], [3.714557, 0.999343, 0.038928], [6.883357, 4.023416, 1.012449], [5.292732, 1.999118, 2.02547], [5.309842, 5.017799, 3.053339], [6.836035, 3.006492, 3.952556], [4.247636, 2.016267, 13.290159], [5.773829, 0.00496, 12.390942], [5.790939, 3.023642, 11.363073], [4.200314, 0.999343, 10.350052], [2.615914, 9.033728, 9.376531], [5.790939, 1.999118, 8.363511], [4.189429, 0.007487, 7.335642], [4.247636, 3.006492, 6.436425], [5.541836, 0.973344, 5.19449], [7.126236, 9.059728, 14.532093], [8.420435, 7.02658, 15.774028], [8.478642, 0.00496, 16.673245], [6.877132, 8.033954, 17.701114], [5.298957, 6.009656, 0.038928], [8.467757, 9.033728, 1.012449], [6.877132, 7.00943, 2.02547], [6.894242, 0.007487, 3.053339], [8.420435, 8.016805, 3.952556], [5.832036, 7.02658, 13.290159], [7.358229, 5.015273, 12.390942], [7.375339, 8.033954, 11.363073], [5.784714, 6.009656, 10.350052], [4.200314, 4.023416, 9.376531], [7.375339, 7.00943, 8.363511], [5.773829, 5.017799, 7.335642], [5.832036, 8.016805, 6.436425], [7.126236, 5.983657, 5.19449], [8.710636, 4.049415, 14.532093], [0.498435, 2.016267, 15.774028], [0.556642, 5.015273, 16.673245], [8.461532, 3.023642, 17.701114], [6.883357, 0.999343, 0.038928], [0.545757, 4.023416, 1.012449], [8.461532, 1.999118, 2.02547], [8.478642, 5.017799, 3.053339], [0.498435, 3.006492, 3.952556], [7.416436, 2.016267, 13.290159], [8.942629, 0.00496, 12.390942], [8.959739, 3.023642, 11.363073], [7.369114, 0.999343, 10.350052], [5.784714, 9.033728, 9.376531], [8.959739, 1.999118, 8.363511], [7.358229, 0.007487, 7.335642], [7.416436, 3.006492, 6.436425], [8.710636, 0.973344, 5.19449], [0.788636, 9.059728, 14.532093], [2.082835, 7.02658, 15.774028], [2.141042, 0.00496, 16.673245], [0.539532, 8.033954, 17.701114], [8.467757, 6.009656, 0.038928], [2.130157, 9.033728, 1.012449], [0.539532, 7.00943, 2.02547], [0.556642, 0.007487, 3.053339], [2.082835, 8.016805, 3.952556], [9.000836, 7.02658, 13.290159], [1.020629, 5.015273, 12.390942], [1.037739, 8.033954, 11.363073], [8.953514, 6.009656, 10.350052], [7.369114, 4.023416, 9.376531], [1.037739, 7.00943, 8.363511], [8.942629, 5.017799, 7.335642], [9.000836, 8.016805, 6.436425], [0.788636, 5.983657, 5.19449]]}, "relaxed_by_dft_angstrom": {"symbols": ["W", "W", "W", "W", "W", "W", "W", "W", "W", "W", "W", "W", "W", "W", "W", "W", "W", "W", "W", "W", "W", "W", "W", "W", "W", "W", "W", "W", "W", "W", "W", "W", "W", "W", "W", "W", "W", "W", "W", "W", "W", "W", "W", "W", "W", "W", "W", "W", "W", "W", "W", "W", "W", "W", "W", "W", "W", "W", "W", "W", "W", "W", "W", "W", "W", "W", "W", "W", "W", "W", "W", "W", "W", "W", "W", "W", "W", "W", "W", "W", "W", "W", "W", "W", "W", "W", "W", "W", "W", "W", "W", "W", "W", "W", "W", "W", "W", "W", "W", "W", "W", "W", "W", "W", "W", "W", "W", "W"], "cell": [[9.5064, 0.0, 0.0], [0.0, 10.020625, 0.0], [0.0, 0.0, 18.675206]], "positions": [[2.373036, 4.037517, 14.532093], [3.594431, 2.003115, 15.765223], [3.662428, 5.007804, 16.67887], [2.076861, 3.022158, 17.704202], [0.490946, 1.002311, 0.036377], [3.659746, 4.020448, 1.015001], [2.076861, 2.000601, 2.022382], [2.078028, 5.025268, 3.047714], [3.594431, 3.019645, 3.961361], [1.15164, 2.003115, 13.298964], [2.668043, -0.002508, 12.385317], [2.66921, 3.022158, 11.359985], [1.086325, 1.002311, 10.352604], [9.008325, 9.030761, 9.37398], [2.66921, 2.000601, 8.366599], [1.083643, 0.014955, 7.341267], [1.15164, 3.019645, 6.42762], [2.373036, 0.985242, 5.19449], [3.957436, 9.047829, 14.532093], [5.178831, 7.013427, 15.765223], [5.246828, -0.002508, 16.67887], [3.661261, 8.032471, 17.704202], [2.075346, 6.012623, 0.036377], [5.244146, 9.030761, 1.015001], [3.661261, 7.010914, 2.022382], [3.662428, 0.014955, 3.047714], [5.178831, 8.029957, 3.961361], [2.73604, 7.013427, 13.298964], [4.252443, 5.007804, 12.385317], [4.25361, 8.032471, 11.359985], [2.670725, 6.012623, 10.352604], [1.086325, 4.020448, 9.37398], [4.25361, 7.010914, 8.366599], [2.668043, 5.025268, 7.341267], [2.73604, 8.029957, 6.42762], [3.957436, 5.995555, 5.19449], [5.541836, 4.037517, 14.532093], [6.763231, 2.003115, 15.765223], [6.831228, 5.007804, 16.67887], [5.245661, 3.022158, 17.704202], [3.659746, 1.002311, 0.036377], [6.828546, 4.020448, 1.015001], [5.245661, 2.000601, 2.022382], [5.246828, 5.025268, 3.047714], [6.763231, 3.019645, 3.961361], [4.32044, 2.003115, 13.298964], [5.836843, -0.002508, 12.385317], [5.83801, 3.022158, 11.359985], [4.255125, 1.002311, 10.352604], [2.670725, 9.030761, 9.37398], [5.83801, 2.000601, 8.366599], [4.252443, 0.014955, 7.341267], [4.32044, 3.019645, 6.42762], [5.541836, 0.985242, 5.19449], [7.126236, 9.047829, 14.532093], [8.347631, 7.013427, 15.765223], [8.415628, -0.002508, 16.67887], [6.830061, 8.032471, 17.704202], [5.244146, 6.012623, 0.036377], [8.412946, 9.030761, 1.015001], [6.830061, 7.010914, 2.022382], [6.831228, 0.014955, 3.047714], [8.347631, 8.029957, 3.961361], [5.90484, 7.013427, 13.298964], [7.421243, 5.007804, 12.385317], [7.42241, 8.032471, 11.359985], [5.839525, 6.012623, 10.352604], [4.255125, 4.020448, 9.37398], [7.42241, 7.010914, 8.366599], [5.836843, 5.025268, 7.341267], [5.90484, 8.029957, 6.42762], [7.126236, 5.995555, 5.19449], [8.710636, 4.037517, 14.532093], [0.425631, 2.003115, 15.765223], [0.493628, 5.007804, 16.67887], [8.414461, 3.022158, 17.704202], [6.828546, 1.002311, 0.036377], [0.490946, 4.020448, 1.015001], [8.414461, 2.000601, 2.022382], [8.415628, 5.025268, 3.047714], [0.425631, 3.019645, 3.961361], [7.48924, 2.003115, 13.298964], [9.005643, -0.002508, 12.385317], [9.00681, 3.022158, 11.359985], [7.423925, 1.002311, 10.352604], [5.839525, 9.030761, 9.37398], [9.00681, 2.000601, 8.366599], [7.421243, 0.014955, 7.341267], [7.48924, 3.019645, 6.42762], [8.710636, 0.985242, 5.19449], [0.788636, 9.047829, 14.532093], [2.010031, 7.013427, 15.765223], [2.078028, -0.002508, 16.67887], [0.492461, 8.032471, 17.704202], [8.412946, 6.012623, 0.036377], [2.075346, 9.030761, 1.015001], [0.492461, 7.010914, 2.022382], [0.493628, 0.014955, 3.047714], [2.010031, 8.029957, 3.961361], [9.07364, 7.013427, 13.298964], [1.083643, 5.007804, 12.385317], [1.08481, 8.032471, 11.359985], [9.008325, 6.012623, 10.352604], [7.423925, 4.020448, 9.37398], [1.08481, 7.010914, 8.366599], [9.005643, 5.025268, 7.341267], [9.07364, 8.029957, 6.42762], [0.788636, 5.995555, 5.19449]]}}, {"cell": "Σ5(310) tilt boundary with one In", "site": "in place of one W, 0.1 Å from site 2, 14 neighbours at 2.73–3.41 Å and the next at 4.16", "energy_from_the_grain_eV": -0.85, "k_mesh": [4, 3, 2], "energy_eV": -1118093.2812312923, "stress_GPa": [[4.7837, 0.0, 0.1118], [0.0, 2.8957, 0.0], [0.1118, 0.0, -0.6531]], "total_site_moment_bohr_magnetons": 0.0, "start_made_by": "relaxation in the learned potential PET-OMat", "start_angstrom": {"symbols": ["W", "W", "W", "W", "W", "W", "W", "W", "W", "W", "W", "W", "W", "W", "W", "W", "W", "W", "W", "W", "W", "W", "W", "W", "W", "W", "W", "W", "W", "W", "W", "W", "W", "W", "W", "W", "W", "W", "W", "W", "W", "W", "W", "W", "W", "W", "W", "W", "W", "W", "W", "W", "W", "W", "W", "W", "W", "W", "W", "W", "W", "W", "W", "W", "W", "W", "W", "W", "W", "W", "W", "In", "W", "W", "W", "W", "W", "W", "W", "W", "W", "W", "W", "W", "W", "W", "W", "W", "W", "W", "W", "W", "W", "W", "W", "W", "W", "W", "W", "W", "W", "W", "W", "W", "W", "W", "W", "W"], "cell": [[9.5064, 0.0, 0.0], [0.0, 10.020625, 0.0], [0.0, 0.0, 18.675206]], "positions": [[2.374177, 4.038624, 14.537868], [3.599119, 2.003959, 15.76947], [3.666369, 5.009406, 16.677394], [2.083163, 3.021983, 17.698813], [0.49886, 1.00501, 0.040469], [3.662379, 4.019983, 1.011957], [2.084039, 2.009323, 2.025522], [2.078953, 5.031985, 3.049037], [3.600249, 3.027723, 3.967329], [1.149235, 2.003959, 13.306267], [2.665052, -0.000509, 12.392838], [2.66519, 3.021983, 11.376923], [1.083716, 1.00507, 10.361574], [9.005983, 9.036491, 9.390606], [2.664314, 2.009323, 8.375009], [1.076288, 0.017597, 7.344823], [1.148106, 3.027723, 6.433203], [2.374177, 0.996006, 5.200265], [3.957752, 9.05309, 14.537182], [5.180488, 7.018095, 15.767313], [5.251286, 0.000271, 16.680506], [3.665004, 8.037612, 17.703673], [2.080885, 6.016333, 0.036769], [5.24877, 9.036491, 1.009926], [3.665642, 7.016423, 2.016281], [3.672066, 0.017597, 3.055707], [5.176665, 8.042913, 3.960577], [2.734596, 7.017591, 13.30656], [4.248252, 5.009632, 12.3991], [4.250859, 8.037224, 11.370557], [2.667468, 6.016333, 10.363763], [1.085974, 4.019983, 9.388575], [4.247125, 7.018473, 8.385204], [2.669401, 5.031985, 7.351494], [2.723161, 8.030927, 6.436415], [3.962517, 6.023956, 5.200122], [5.542072, 4.035677, 14.536901], [6.768292, 2.003331, 15.769211], [6.836214, 5.010778, 16.672724], [5.25007, 3.023196, 17.704621], [3.664637, 1.00507, 0.038957], [6.834118, 4.021599, 0.997244], [5.253597, 1.995494, 2.023309], [5.216319, 5.01968, 2.993593], [6.764898, 3.018978, 3.949802], [4.31692, 2.003227, 13.305261], [5.833165, 0.000339, 12.394332], [5.83479, 3.023012, 11.371385], [4.249493, 1.00501, 10.360062], [2.66594, 9.035153, 9.380405], [5.834595, 1.994506, 8.378173], [4.24423, 0.022503, 7.342515], [4.323312, 3.034201, 6.438769], [5.540854, 0.997899, 5.198064], [7.127377, 9.053921, 14.537868], [8.351193, 7.018705, 15.766125], [8.42159, 0.000339, 16.681405], [6.834927, 8.035585, 17.706171], [5.246684, 6.017103, 0.020223], [8.421032, 9.034536, 1.011774], [6.83028, 7.020104, 2.005724], [6.841025, 0.016177, 3.052858], [8.38407, 8.055005, 3.933648], [5.903561, 7.018705, 13.309612], [7.41854, 5.010778, 12.403012], [7.419826, 8.035585, 11.369565], [5.834652, 6.017844, 10.383285], [4.244049, 4.018403, 9.396161], [7.424473, 7.020104, 8.394806], [5.817681, 5.016051, 7.444445], [5.870684, 8.055005, 6.466884], [7.127377, 5.838957, 5.200265], [8.712682, 4.035677, 14.538836], [0.431434, 2.003227, 15.770477], [0.500102, 5.009632, 16.676637], [8.419963, 3.023012, 17.704352], [6.835005, 1.002837, 0.036773], [0.504305, 4.018403, 1.004371], [8.420158, 1.994506, 2.022357], [8.437074, 5.016051, 2.956086], [0.425043, 3.034201, 3.961763], [7.486462, 2.003331, 13.306527], [9.003468, 0.000271, 12.39523], [9.004684, 3.023196, 11.371116], [7.419748, 1.002837, 10.363758], [5.833721, 9.034536, 9.388758], [9.001156, 1.995494, 8.377222], [7.413729, 0.016177, 7.347673], [7.489856, 3.018978, 6.45073], [8.7139, 0.997899, 5.202466], [0.790602, 9.05309, 14.538555], [2.013758, 7.017591, 15.769178], [2.083302, -0.000509, 16.682899], [0.497494, 8.037224, 17.70518], [8.420101, 6.017844, 0.017247], [2.082414, 9.035153, 1.020127], [0.501229, 7.018473, 2.015327], [0.504125, 0.022503, 3.058016], [2.025193, 8.030927, 3.964117], [9.074266, 7.018095, 13.308425], [1.081985, 5.009406, 12.398343], [1.083349, 8.037612, 11.372064], [9.00807, 6.017103, 10.380308], [7.420635, 4.021599, 9.403287], [1.082711, 7.016423, 8.38425], [9.038436, 5.01968, 7.406937], [9.07809, 8.042913, 6.439954], [0.785837, 6.023956, 5.200409]]}, "relaxed_by_dft_angstrom": {"symbols": ["W", "W", "W", "W", "W", "W", "W", "W", "W", "W", "W", "W", "W", "W", "W", "W", "W", "W", "W", "W", "W", "W", "W", "W", "W", "W", "W", "W", "W", "W", "W", "W", "W", "W", "W", "W", "W", "W", "W", "W", "W", "W", "W", "W", "W", "W", "W", "W", "W", "W", "W", "W", "W", "W", "W", "W", "W", "W", "W", "W", "W", "W", "W", "W", "W", "W", "W", "W", "W", "W", "W", "In", "W", "W", "W", "W", "W", "W", "W", "W", "W", "W", "W", "W", "W", "W", "W", "W", "W", "W", "W", "W", "W", "W", "W", "W", "W", "W", "W", "W", "W", "W", "W", "W", "W", "W", "W", "W"], "cell": [[9.5064, 0.0, 0.0], [0.0, 10.020625, 0.0], [0.0, 0.0, 18.675206]], "positions": [[2.374177, 4.042924, 14.537869], [3.5916, 2.002272, 15.767931], [3.662327, 5.007277, 16.680382], [2.075844, 3.021431, 17.700476], [0.492072, 1.004148, 0.039887], [3.659006, 4.02147, 1.016162], [2.076492, 2.009842, 2.027688], [2.08146, 5.035598, 3.059566], [3.599162, 3.024449, 3.972194], [1.156754, 2.002272, 13.307806], [2.672701, -0.002051, 12.392425], [2.67251, 3.021431, 11.375261], [1.088875, 1.005414, 10.359978], [9.01151, 9.038233, 9.39033], [2.671862, 2.009842, 8.372843], [1.078054, 0.015651, 7.345793], [1.149192, 3.024449, 6.428337], [2.374177, 0.990245, 5.200266], [3.957802, 9.050183, 14.537059], [5.174725, 7.016732, 15.767322], [5.244744, -0.001515, 16.682447], [3.65876, 8.035638, 17.703708], [2.075163, 6.014397, 0.035106], [5.243244, 9.038233, 1.010201], [3.656112, 7.019359, 2.015024], [3.6703, 0.015651, 3.054738], [5.166516, 8.041493, 3.961507], [2.739484, 7.016109, 13.306543], [4.2525, 5.0091, 12.398829], [4.257419, 8.036231, 11.371946], [2.673191, 6.014397, 10.365425], [1.089348, 4.02147, 9.384369], [4.253756, 7.014364, 8.382166], [2.666894, 5.035598, 7.340965], [2.734753, 8.037053, 6.437119], [3.957548, 6.022608, 5.204203], [5.542425, 4.036501, 14.53535], [6.759199, 2.002286, 15.76794], [6.831799, 5.009689, 16.672112], [5.243473, 3.021948, 17.704542], [3.659479, 1.005414, 0.040553], [6.831175, 4.019582, 0.995207], [5.248732, 1.998255, 2.02629], [5.225693, 5.030304, 3.004348], [6.761507, 3.020041, 3.953851], [4.3242, 2.003012, 13.306323], [5.839414, -0.000538, 12.39327], [5.841917, 3.023185, 11.375579], [4.256282, 1.004148, 10.360644], [2.672213, 9.03364, 9.381287], [5.839606, 1.999427, 8.379096], [4.251169, 0.024103, 7.347915], [4.325393, 3.034642, 6.440319], [5.536423, 0.996914, 5.194896], [7.127377, 9.051024, 14.537869], [8.343618, 7.019844, 15.765359], [8.41534, -0.000538, 16.682467], [6.828473, 8.03494, 17.706558], [5.242571, 6.016932, 0.023263], [8.415844, 9.034904, 1.013011], [6.821221, 7.020345, 2.011695], [6.838953, 0.01896, 3.057661], [8.377459, 8.053633, 3.936432], [5.911135, 7.019844, 13.310378], [7.422954, 5.009689, 12.403625], [7.426281, 8.03494, 11.369179], [5.8417, 6.017735, 10.383593], [4.247142, 4.017762, 9.397715], [7.433532, 7.020345, 8.388836], [5.821863, 5.013181, 7.446181], [5.877295, 8.053633, 6.464099], [7.127377, 5.848549, 5.200266], [8.712329, 4.036501, 14.540387], [0.424154, 2.003012, 15.769414], [0.495853, 5.0091, 16.676908], [8.412836, 3.023185, 17.700158], [6.828447, 1.003158, 0.038547], [0.501212, 4.017762, 1.002816], [8.415148, 1.999427, 2.021436], [8.43289, 5.013181, 2.95435], [0.422961, 3.034642, 3.960213], [7.495555, 2.002286, 13.307797], [9.01001, -0.001515, 12.39329], [9.011281, 3.021948, 11.371195], [7.426306, 1.003158, 10.361985], [5.838909, 9.034904, 9.38752], [9.006022, 1.998255, 8.374241], [7.415801, 0.01896, 7.342871], [7.493246, 3.020041, 6.446681], [8.718331, 0.996914, 5.205635], [0.790552, 9.050183, 14.538678], [2.00887, 7.016109, 15.769195], [2.075653, -0.002051, 16.683312], [0.490935, 8.036231, 17.703791], [8.413053, 6.017735, 0.016938], [2.07614, 9.03364, 1.019244], [0.494598, 7.014364, 2.018365], [0.497185, 0.024103, 3.052616], [2.013601, 8.037053, 3.963413], [9.080029, 7.016732, 13.308416], [1.086027, 5.007277, 12.395355], [1.089593, 8.035638, 11.372029], [9.012183, 6.016932, 10.377268], [7.423578, 4.019582, 9.405324], [1.092242, 7.019359, 8.385507], [9.02906, 5.030304, 7.396183], [9.088237, 8.041493, 6.439024], [0.790806, 6.022608, 5.196328]]}}, {"cell": "Σ5(310) tilt boundary with one In", "site": "in place of one W, 0.0 Å from site 1, with like sites only 2.57 Å apart, 13 neighbours at 2.64–3.49 Å and the next at 4.01", "energy_from_the_grain_eV": -0.723, "k_mesh": [4, 3, 2], "energy_eV": -1118093.1551253505, "stress_GPa": [[4.9018, 0.0539, -0.0939], [0.0539, 2.9126, 0.1886], [-0.0939, 0.1886, -0.6129]], "total_site_moment_bohr_magnetons": 0.0, "start_made_by": "relaxation in the learned potential PET-OMat", "start_angstrom": {"symbols": ["W", "W", "W", "W", "W", "W", "W", "W", "W", "W", "W", "W", "W", "W", "W", "W", "W", "W", "W", "W", "W", "W", "W", "W", "W", "W", "W", "W", "W", "W", "W", "W", "W", "W", "W", "W", "W", "W", "W", "W", "W", "W", "W", "W", "W", "W", "W", "W", "W", "W", "W", "W", "W", "W", "W", "W", "W", "W", "W", "W", "W", "W", "W", "W", "W", "W", "W", "W", "W", "W", "W", "W", "W", "W", "W", "W", "W", "W", "W", "W", "W", "W", "W", "W", "W", "W", "W", "W", "W", "W", "W", "In", "W", "W", "W", "W", "W", "W", "W", "W", "W", "W", "W", "W", "W", "W", "W", "W"], "cell": [[9.5064, 0.0, 0.0], [0.0, 10.020625, 0.0], [0.0, 0.0, 18.675206]], "positions": [[2.373108, 3.987713, 14.555995], [3.611559, 1.985079, 15.777798], [3.710526, 4.958104, 16.707821], [2.090992, 3.007289, 17.718607], [0.502675, 1.005592, 0.05022], [3.673697, 4.013451, 1.031219], [2.086573, 1.999638, 2.035689], [2.0866, 5.027669, 3.044624], [3.601399, 3.022149, 3.970381], [1.126873, 2.006904, 13.294351], [2.653346, 0.018825, 12.37465], [2.658075, 3.033953, 11.357688], [1.076034, 1.009981, 10.348786], [8.99608, 9.037116, 9.368329], [2.662043, 2.006067, 8.368519], [1.07605, 0.019064, 7.340942], [1.14469, 3.023429, 6.435393], [2.376079, 0.991264, 5.203767], [3.967388, 9.09044, 14.51245], [5.211213, 7.011894, 15.80059], [5.263307, -0.008877, 16.695995], [3.712512, 8.046195, 17.775188], [2.092082, 6.019319, 0.024644], [5.261976, 9.028838, 1.035308], [3.671961, 7.003275, 2.044507], [3.670362, 0.015141, 3.06147], [5.187134, 8.029977, 3.967695], [2.715977, 7.025678, 13.177798], [4.236878, 5.019581, 12.387825], [4.241552, 8.03955, 11.350272], [2.659955, 6.013392, 10.334087], [1.076347, 4.025974, 9.377368], [4.247271, 7.01558, 8.367931], [2.66111, 5.0276, 7.340106], [2.732246, 8.033875, 6.432056], [3.960872, 5.99851, 5.204023], [5.544317, 4.047213, 14.538982], [6.773911, 1.999934, 15.772425], [6.845629, 5.003993, 16.687578], [5.266103, 3.011464, 17.718253], [3.670906, 1.005813, 0.053472], [6.842074, 4.015347, 1.024767], [5.256228, 1.997164, 2.035248], [5.255086, 5.02362, 3.061618], [6.772322, 3.023202, 3.967792], [4.301257, 2.009209, 13.303459], [5.82423, 0.006324, 12.389168], [5.826478, 3.030176, 11.365015], [4.246163, 1.008187, 10.353396], [2.661596, 9.038311, 9.367307], [5.829896, 2.007267, 8.370033], [4.246529, 0.01999, 7.342501], [4.314759, 3.025438, 6.435311], [5.545195, 0.992835, 5.203307], [7.124451, 9.053433, 14.534734], [8.361257, 7.013743, 15.777216], [8.427513, -0.005254, 16.689877], [6.851434, 8.025483, 17.716202], [5.261088, 6.00286, 0.05572], [8.419487, 9.030805, 1.035035], [6.841551, 7.006933, 2.03175], [6.840371, 0.016773, 3.07107], [8.356216, 8.02864, 3.967055], [5.883425, 7.021835, 13.309119], [7.40728, 5.01996, 12.39795], [7.406321, 8.037646, 11.360278], [5.829894, 6.017618, 10.356276], [4.245879, 4.025822, 9.377989], [7.414336, 7.015235, 8.367899], [5.830736, 5.029877, 7.346476], [5.900997, 8.033631, 6.432128], [7.128751, 5.996791, 5.201606], [8.716612, 4.038643, 14.541411], [0.440602, 1.981953, 15.770722], [0.481683, 4.962747, 16.715284], [8.425343, 3.014721, 17.71557], [6.840834, 0.99051, 0.050796], [0.502851, 4.014172, 1.031282], [8.424688, 1.998039, 2.033605], [8.425817, 5.023674, 3.059714], [0.434284, 3.020841, 3.969778], [7.472657, 2.013548, 13.299014], [8.985262, 0.009522, 12.366587], [8.991668, 3.031809, 11.359646], [7.41049, 1.010757, 10.349294], [5.833019, 9.039249, 9.36978], [8.997719, 2.006391, 8.368189], [7.414311, 0.019113, 7.343829], [7.4827, 3.024301, 6.434319], [8.713174, 0.990419, 5.201555], [0.770309, 9.190528, 14.487054], [2.045962, 7.019173, 15.733625], [2.095999, -0.025259, 16.697276], [0.483766, 8.044722, 17.753706], [8.427145, 6.005138, 0.052297], [2.086089, 9.029061, 1.038196], [0.502257, 7.005735, 2.039877], [0.502351, 0.01535, 3.060018], [2.016761, 8.02786, 3.969492], [9.045329, 7.037783, 13.290139], [1.067761, 5.013384, 12.390913], [1.070713, 8.039143, 11.346751], [8.996339, 6.017721, 10.352058], [7.413671, 4.026468, 9.379221], [1.076513, 7.0145, 8.366012], [8.997919, 5.028861, 7.34545], [9.069154, 8.032092, 6.43036], [0.79194, 5.993244, 5.203096]]}, "relaxed_by_dft_angstrom": {"symbols": ["W", "W", "W", "W", "W", "W", "W", "W", "W", "W", "W", "W", "W", "W", "W", "W", "W", "W", "W", "W", "W", "W", "W", "W", "W", "W", "W", "W", "W", "W", "W", "W", "W", "W", "W", "W", "W", "W", "W", "W", "W", "W", "W", "W", "W", "W", "W", "W", "W", "W", "W", "W", "W", "W", "W", "W", "W", "W", "W", "W", "W", "W", "W", "W", "W", "W", "W", "W", "W", "W", "W", "W", "W", "W", "W", "W", "W", "W", "W", "W", "W", "W", "W", "W", "W", "W", "W", "W", "W", "W", "W", "In", "W", "W", "W", "W", "W", "W", "W", "W", "W", "W", "W", "W", "W", "W", "W", "W"], "cell": [[9.5064, 0.0, 0.0], [0.0, 10.020625, 0.0], [0.0, 0.0, 18.675206]], "positions": [[2.373992, 4.010113, 14.5576], [3.598255, 1.990718, 15.773917], [3.695319, 4.967958, 16.715403], [2.078643, 3.000612, 17.715993], [0.493455, 1.000434, 0.049508], [3.661323, 4.011464, 1.031205], [2.076077, 1.996892, 2.035789], [2.07815, 5.025978, 3.041086], [3.587265, 3.019626, 3.972889], [1.141812, 2.018176, 13.296405], [2.66059, 0.024142, 12.368713], [2.670538, 3.037285, 11.359853], [1.085201, 1.014089, 10.34549], [9.008426, 9.038322, 9.367841], [2.670776, 2.008063, 8.368289], [1.083171, 0.021101, 7.342336], [1.151545, 3.024789, 6.436338], [2.370663, 0.988355, 5.203706], [3.97476, 9.099035, 14.501319], [5.184818, 7.015495, 15.793232], [5.255444, -0.007651, 16.696523], [3.697748, 8.045458, 17.773106], [2.077197, 6.015183, 0.021446], [5.249527, 9.025746, 1.03836], [3.660411, 6.999448, 2.044933], [3.662204, 0.014051, 3.061857], [5.173101, 8.025704, 3.970428], [2.742475, 7.021157, 13.190581], [4.249568, 5.019978, 12.399201], [4.253589, 8.041651, 11.353167], [2.67177, 6.017328, 10.337455], [1.087814, 4.02919, 9.37763], [4.25736, 7.018851, 8.368566], [2.666599, 5.029312, 7.340927], [2.743111, 8.033869, 6.430976], [3.957608, 5.993059, 5.200591], [5.546354, 4.026062, 14.536882], [6.770876, 1.993559, 15.775497], [6.832707, 5.006385, 16.683477], [5.254089, 3.010918, 17.715757], [3.661218, 1.001685, 0.049861], [6.830684, 4.012914, 1.024203], [5.245856, 1.995347, 2.036224], [5.247204, 5.018701, 3.062005], [6.765673, 3.019887, 3.96433], [4.313476, 2.008574, 13.303722], [5.836172, 0.00731, 12.386299], [5.838191, 3.032048, 11.368255], [4.254452, 1.0104, 10.351432], [2.670557, 9.04099, 9.367951], [5.83839, 2.010236, 8.368893], [4.255164, 0.022315, 7.34091], [4.31909, 3.028249, 6.435511], [5.539355, 0.999896, 5.202848], [7.131547, 9.064373, 14.532035], [8.348984, 7.004928, 15.779478], [8.418624, -0.008492, 16.695916], [6.837685, 8.023174, 17.712728], [5.253073, 6.001075, 0.057512], [8.407632, 9.028899, 1.038893], [6.830301, 7.004166, 2.033361], [6.833035, 0.01204, 3.072924], [8.350495, 8.022679, 3.968859], [5.914751, 7.023671, 13.309544], [7.420545, 5.017951, 12.397782], [7.416283, 8.039429, 11.360085], [5.841415, 6.01943, 10.355566], [4.25549, 4.030199, 9.380405], [7.424725, 7.017836, 8.365353], [5.834281, 5.032002, 7.346075], [5.913464, 8.035213, 6.427378], [7.124541, 5.990869, 5.200434], [8.723181, 4.034504, 14.538685], [0.436044, 1.977544, 15.774911], [0.469246, 4.957869, 16.719646], [8.413296, 3.010358, 17.718592], [6.831253, 0.98804, 0.052312], [0.492904, 4.011443, 1.034259], [8.415712, 1.995361, 2.036083], [8.417111, 5.019847, 3.059289], [0.425529, 3.017057, 3.974111], [7.487917, 2.010956, 13.302128], [8.997118, 0.017581, 12.359257], [9.005668, 3.038663, 11.362128], [7.419551, 1.013262, 10.345382], [5.843695, 9.041727, 9.367352], [9.006195, 2.009354, 8.367391], [7.422564, 0.022251, 7.344627], [7.487398, 3.024827, 6.432327], [8.707757, 0.988193, 5.199641], [0.772384, 9.192363, 14.467685], [2.03938, 7.018561, 15.731052], [2.089541, -0.034085, 16.696945], [0.471549, 8.03889, 17.754544], [8.4102, 6.001791, 0.054306], [2.074982, 9.02856, 1.041444], [0.492468, 7.002091, 2.043596], [0.494387, 0.012918, 3.060279], [2.009328, 8.024839, 3.974907], [9.050081, 7.045526, 13.293388], [1.07327, 5.01738, 12.390385], [1.085429, 8.042465, 11.35149], [9.006538, 6.020686, 10.352265], [7.424861, 4.030051, 9.379879], [1.086509, 7.014863, 8.365435], [9.003135, 5.031613, 7.344587], [9.081636, 8.034793, 6.426214], [0.789396, 5.99042, 5.200455]]}}, {"cell": "Σ5(310) tilt boundary with one In", "site": "in place of one W, 0.1 Å from site 3, 13 neighbours at 2.75–3.22 Å and the next at 4.03", "energy_from_the_grain_eV": -0.385, "k_mesh": [4, 3, 2], "energy_eV": -1118092.8202018652, "stress_GPa": [[4.7486, -0.0333, 0.0543], [-0.0333, 2.7345, 0.0305], [0.0543, 0.0305, -0.466]], "total_site_moment_bohr_magnetons": 0.0, "start_made_by": "relaxation in the learned potential PET-OMat", "start_angstrom": {"symbols": ["W", "W", "W", "W", "W", "W", "W", "W", "W", "W", "W", "W", "W", "W", "W", "W", "W", "W", "W", "W", "W", "W", "W", "W", "W", "W", "W", "W", "W", "W", "W", "W", "W", "W", "W", "W", "W", "W", "W", "W", "W", "W", "W", "W", "W", "W", "W", "W", "W", "W", "W", "W", "W", "W", "W", "W", "W", "W", "W", "W", "W", "In", "W", "W", "W", "W", "W", "W", "W", "W", "W", "W", "W", "W", "W", "W", "W", "W", "W", "W", "W", "W", "W", "W", "W", "W", "W", "W", "W", "W", "W", "W", "W", "W", "W", "W", "W", "W", "W", "W", "W", "W", "W", "W", "W", "W", "W", "W"], "cell": [[9.5064, 0.0, 0.0], [0.0, 10.020625, 0.0], [0.0, 0.0, 18.675206]], "positions": [[2.373634, 4.041735, 14.534903], [3.597467, 2.008177, 15.765305], [3.665735, 5.013123, 16.678171], [2.0814, 3.025025, 17.703728], [0.498731, 1.005614, 0.030412], [3.660869, 4.024464, 1.011953], [2.084802, 2.002734, 2.022603], [2.083494, 5.022474, 3.047215], [3.600807, 3.015594, 3.966213], [1.149797, 2.00578, 13.301582], [2.666044, 0.001161, 12.392497], [2.667263, 3.025967, 11.368384], [1.082411, 1.005359, 10.361864], [9.006388, 9.034599, 9.38055], [2.662765, 2.004502, 8.383527], [1.085337, 0.01859, 7.353635], [1.155833, 3.026239, 6.43319], [2.381589, 0.977981, 5.201847], [3.958021, 9.04885, 14.536918], [5.183023, 7.018525, 15.767762], [5.249874, 0.00341, 16.673274], [3.663451, 8.036363, 17.704711], [2.078811, 6.021796, 0.029749], [5.224368, 9.01769, 0.991931], [3.658704, 7.005937, 2.018725], [3.669187, 0.011741, 3.045666], [5.100068, 7.969832, 3.986647], [2.733829, 7.015777, 13.300411], [4.250936, 5.011497, 12.392173], [4.252967, 8.035895, 11.366295], [2.668939, 6.01659, 10.36235], [1.083337, 4.02438, 9.383981], [4.253286, 7.016166, 8.373247], [2.659175, 5.032242, 7.365895], [2.738762, 8.02879, 6.42815], [3.952599, 5.965152, 5.210499], [5.543343, 4.040885, 14.534172], [6.768117, 2.00511, 15.773467], [6.834293, 5.011701, 16.676068], [5.248669, 3.02894, 17.694868], [3.660923, 1.005858, 0.031831], [6.83156, 4.036152, 1.010152], [5.225936, 2.036003, 1.996749], [5.253671, 5.019353, 3.052312], [6.77616, 3.013686, 3.946863], [4.319101, 2.005069, 13.302734], [5.835627, 0.001215, 12.391264], [5.837324, 3.026247, 11.369236], [4.253591, 1.004833, 10.362438], [2.666218, 9.03049, 9.387185], [5.835121, 2.005513, 8.383259], [4.246399, 0.020177, 7.361319], [4.306437, 3.027181, 6.444958], [5.501101, 1.024657, 5.311874], [7.126422, 9.051315, 14.535327], [8.34999, 7.018599, 15.76724], [8.418777, 0.003345, 16.671664], [6.83267, 8.036764, 17.702564], [5.248561, 6.009541, 0.033871], [8.437707, 9.018278, 0.986563], [6.825733, 7.027312, 2.032106], [6.855115, 0.048968, 3.140424], [8.391331, 7.956052, 3.986978], [5.903041, 7.016292, 13.302322], [7.418878, 5.01265, 12.391088], [7.421335, 8.036436, 11.366135], [5.838516, 6.016242, 10.360702], [4.253818, 4.024946, 9.386567], [7.423076, 7.015054, 8.373292], [5.833942, 5.028312, 7.355181], [5.909541, 8.026959, 6.431221], [7.131596, 5.976064, 5.198351], [8.711206, 4.042587, 14.533699], [0.428864, 2.009072, 15.764591], [0.49701, 5.01313, 16.678443], [8.41855, 3.030138, 17.691487], [6.832852, 1.000437, 0.051657], [0.497487, 4.024316, 1.009538], [8.453844, 2.050829, 1.985826], [8.421519, 5.025382, 3.047402], [0.436991, 3.020473, 3.958495], [7.487697, 2.00586, 13.303501], [9.003136, 0.001586, 12.391104], [9.004163, 3.026199, 11.368072], [7.422321, 1.00561, 10.357298], [5.837873, 9.032135, 9.382878], [9.00341, 2.007552, 8.377076], [7.421022, 0.01828, 7.348867], [7.482692, 3.028487, 6.436716], [8.782827, 1.029487, 5.272397], [0.78814, 9.05155, 14.536265], [2.012199, 7.015837, 15.758693], [2.081251, -0.000172, 16.680005], [0.497576, 8.03553, 17.701763], [8.414737, 6.011295, 0.033398], [2.076177, 9.033797, 1.015497], [0.496681, 7.004377, 2.018533], [0.483676, 0.01226, 3.053321], [2.009689, 8.029965, 3.95992], [9.071393, 7.016761, 13.302364], [1.081042, 5.012285, 12.391236], [1.082446, 8.036504, 11.365932], [9.006024, 6.016492, 10.35969], [7.422151, 4.023521, 9.383239], [1.08516, 7.01564, 8.374304], [9.003848, 5.027286, 7.351408], [9.077464, 8.028588, 6.431387], [0.803433, 5.983434, 5.203708]]}, "relaxed_by_dft_angstrom": {"symbols": ["W", "W", "W", "W", "W", "W", "W", "W", "W", "W", "W", "W", "W", "W", "W", "W", "W", "W", "W", "W", "W", "W", "W", "W", "W", "W", "W", "W", "W", "W", "W", "W", "W", "W", "W", "W", "W", "W", "W", "W", "W", "W", "W", "W", "W", "W", "W", "W", "W", "W", "W", "W", "W", "W", "W", "W", "W", "W", "W", "W", "W", "In", "W", "W", "W", "W", "W", "W", "W", "W", "W", "W", "W", "W", "W", "W", "W", "W", "W", "W", "W", "W", "W", "W", "W", "W", "W", "W", "W", "W", "W", "W", "W", "W", "W", "W", "W", "W", "W", "W", "W", "W", "W", "W", "W", "W", "W", "W"], "cell": [[9.5064, 0.0, 0.0], [0.0, 10.020625, 0.0], [0.0, 0.0, 18.675206]], "positions": [[2.372217, 4.043794, 14.533715], [3.595908, 2.008594, 15.765769], [3.6633, 5.013761, 16.6773], [2.078046, 3.029984, 17.701732], [0.499222, 1.010065, 0.027289], [3.654877, 4.03249, 1.009272], [2.079053, 2.003842, 2.023694], [2.07993, 5.024209, 3.045689], [3.589398, 3.017802, 3.970617], [1.153972, 2.005851, 13.302134], [2.668857, 8.2e-05, 12.392963], [2.669097, 3.023957, 11.36997], [1.084722, 1.005146, 10.361662], [9.006378, 9.035114, 9.377062], [2.667001, 2.005764, 8.381877], [1.082877, 0.019566, 7.355507], [1.163927, 3.023012, 6.433993], [2.377854, 0.9754, 5.201886], [3.956122, 9.043989, 14.535624], [5.178996, 7.01554, 15.769657], [5.24655, 0.006043, 16.670619], [3.653921, 8.036406, 17.697681], [2.078252, 6.025914, 0.028932], [5.214444, 9.02168, 0.982957], [3.658603, 7.007954, 2.026668], [3.68131, 0.016978, 3.050714], [5.122243, 7.977829, 3.990546], [2.737156, 7.015218, 13.302095], [4.254226, 5.00906, 12.392818], [4.255232, 8.034691, 11.365673], [2.668496, 6.014012, 10.364332], [1.086076, 4.022692, 9.383669], [4.253383, 7.011892, 8.377679], [2.665272, 5.028043, 7.361418], [2.734034, 8.025476, 6.431221], [3.955588, 5.977088, 5.216002], [5.542565, 4.039054, 14.53394], [6.764959, 2.00273, 15.775462], [6.831604, 5.012352, 16.676183], [5.247335, 3.030022, 17.693708], [3.654782, 1.010603, 0.029336], [6.829286, 4.04385, 1.010254], [5.211944, 2.045768, 1.994024], [5.253607, 5.019701, 3.056051], [6.782376, 3.00588, 3.942674], [4.32217, 2.003674, 13.304649], [5.838009, -0.001762, 12.390022], [5.83981, 3.023291, 11.371069], [4.255646, 1.002968, 10.361113], [2.668675, 9.030596, 9.38709], [5.838533, 2.001928, 8.382295], [4.242121, 0.01608, 7.358911], [4.316062, 3.02298, 6.443522], [5.505671, 1.006848, 5.31192], [7.125823, 9.051547, 14.531147], [8.343396, 7.020196, 15.765986], [8.41393, 0.005919, 16.66953], [6.828163, 8.037332, 17.698241], [5.245982, 6.01503, 0.036698], [8.447484, 9.018761, 0.981133], [6.82204, 7.0396, 2.031056], [6.864904, 0.048417, 3.11125], [8.391907, 7.956649, 3.992647], [5.905174, 7.016744, 13.305142], [7.422614, 5.011524, 12.393097], [7.423753, 8.034676, 11.366193], [5.839608, 6.014646, 10.362753], [4.25591, 4.020647, 9.386568], [7.427739, 7.011611, 8.376333], [5.836194, 5.026128, 7.36318], [5.897272, 8.010187, 6.442056], [7.139649, 5.963902, 5.207884], [8.708044, 4.042799, 14.534464], [0.424105, 2.009632, 15.765181], [0.493109, 5.015194, 16.678254], [8.414099, 3.031679, 17.688668], [6.832417, 1.002072, 0.056501], [0.49594, 4.029665, 1.007059], [8.448732, 2.060774, 1.980394], [8.417216, 5.031162, 3.046844], [0.432731, 3.02495, 3.96382], [7.491914, 2.005197, 13.30296], [9.005945, 0.000289, 12.388225], [9.006102, 3.024254, 11.369162], [7.424225, 1.004157, 10.355619], [5.841029, 9.031042, 9.380139], [9.004961, 2.00723, 8.375632], [7.414214, 0.01253, 7.337437], [7.477733, 3.035568, 6.437634], [8.790535, 1.018136, 5.273684], [0.785901, 9.054761, 14.534315], [2.004946, 7.01585, 15.755687], [2.078813, 0.003703, 16.68036], [0.496441, 8.037092, 17.697306], [8.411795, 6.013859, 0.032965], [2.077661, 9.039718, 1.020187], [0.498287, 7.003837, 2.022408], [0.479718, 0.011525, 3.056488], [2.011459, 8.023718, 3.961128], [9.076228, 7.019121, 13.305164], [1.083117, 5.010187, 12.391631], [1.084245, 8.035575, 11.365899], [9.007535, 6.015438, 10.360859], [7.425397, 4.021555, 9.385385], [1.08793, 7.010845, 8.377297], [9.006267, 5.025862, 7.352437], [9.080847, 8.02916, 6.433537], [0.801016, 5.985308, 5.209734]]}}, {"cell": "clean Σ5(210) tilt boundary", "k_mesh": [4, 5, 2], "energy_eV": -873348.3189772194, "stress_GPa": [[3.3706, -0.0, -0.0], [-0.0, 5.5311, -0.2072], [-0.0, -0.2072, -0.4242]], "total_site_moment_bohr_magnetons": 0.0, "start_made_by": "relaxation in the learned potential PET-OMat", "start_angstrom": {"symbols": ["W", "W", "W", "W", "W", "W", "W", "W", "W", "W", "W", "W", "W", "W", "W", "W", "W", "W", "W", "W", "W", "W", "W", "W", "W", "W", "W", "W", "W", "W", "W", "W", "W", "W", "W", "W", "W", "W", "W", "W", "W", "W", "W", "W", "W", "W", "W", "W", "W", "W", "W", "W", "W", "W", "W", "W", "W", "W", "W", "W", "W", "W", "W", "W", "W", "W", "W", "W", "W", "W", "W", "W", "W", "W", "W", "W", "W", "W", "W", "W", "W", "W", "W", "W"], "cell": [[9.5064, 0.0, 0.0], [0.0, 7.085652, -0.0], [0.0, 3.306638, 20.520443]], "positions": [[3.970209, 3.600212, 15.519647], [0.779628, 8.123897, 16.835357], [2.358479, 5.814654, 17.08991], [0.761426, 3.705088, 18.057112], [2.355851, 8.637612, 18.879548], [0.770476, 6.485884, 19.421484], [2.352271, 4.395196, 20.117152], [0.767871, 5.997324, 0.43363], [2.354876, 3.906635, 1.129298], [0.771451, 1.754907, 1.671234], [2.345826, 6.687431, 2.49367], [0.774079, 4.577866, 3.460872], [2.364028, 2.268622, 3.715425], [8.723409, 6.792307, 5.031135], [2.373225, 8.440734, 14.781387], [0.788469, 6.260238, 14.281491], [2.377151, 4.167662, 13.43645], [0.790632, 9.103131, 12.713477], [2.374877, 6.957608, 12.073892], [0.790309, 4.85036, 11.343354], [2.374733, 2.725587, 10.60598], [0.790333, 7.666932, 9.944802], [2.374709, 5.542159, 9.207428], [0.790477, 3.434911, 8.47689], [2.375032, 1.289388, 7.837305], [0.792751, 6.224857, 7.114332], [2.372869, 4.132281, 6.269291], [0.788825, 1.951785, 5.769395], [7.139009, 3.600212, 15.519647], [3.948428, 8.123897, 16.835357], [5.527279, 5.814654, 17.08991], [3.930226, 3.705088, 18.057112], [5.524651, 8.637612, 18.879548], [3.939276, 6.485884, 19.421484], [5.521071, 4.395196, 20.117152], [3.936671, 5.997324, 0.43363], [5.523676, 3.906635, 1.129298], [3.940251, 1.754907, 1.671234], [5.514626, 6.687431, 2.49367], [3.942879, 4.577866, 3.460872], [5.532828, 2.268622, 3.715425], [2.385809, 6.792307, 5.031135], [5.542025, 8.440734, 14.781387], [3.957269, 6.260238, 14.281491], [5.545951, 4.167662, 13.43645], [3.959432, 9.103131, 12.713477], [5.543677, 6.957608, 12.073892], [3.959109, 4.85036, 11.343354], [5.543533, 2.725587, 10.60598], [3.959133, 7.666932, 9.944802], [5.543509, 5.542159, 9.207428], [3.959277, 3.434911, 8.47689], [5.543832, 1.289388, 7.837305], [3.961551, 6.224857, 7.114332], [5.541669, 4.132281, 6.269291], [3.957625, 1.951785, 5.769395], [0.801409, 3.600212, 15.519647], [7.117228, 8.123897, 16.835357], [8.696079, 5.814654, 17.08991], [7.099026, 3.705088, 18.057112], [8.693451, 8.637612, 18.879548], [7.108076, 6.485884, 19.421484], [8.689871, 4.395196, 20.117152], [7.105471, 5.997324, 0.43363], [8.692476, 3.906635, 1.129298], [7.109051, 1.754907, 1.671234], [8.683426, 6.687431, 2.49367], [7.111679, 4.577866, 3.460872], [8.701628, 2.268622, 3.715425], [5.554609, 6.792307, 5.031135], [8.710825, 8.440734, 14.781387], [7.126069, 6.260238, 14.281491], [8.714751, 4.167662, 13.43645], [7.128232, 9.103131, 12.713477], [8.712477, 6.957608, 12.073892], [7.127909, 4.85036, 11.343354], [8.712333, 2.725587, 10.60598], [7.127933, 7.666932, 9.944802], [8.712309, 5.542159, 9.207428], [7.128077, 3.434911, 8.47689], [8.712632, 1.289388, 7.837305], [7.130351, 6.224857, 7.114332], [8.710469, 4.132281, 6.269291], [7.126425, 1.951785, 5.769395]]}, "relaxed_by_dft_angstrom": {"symbols": ["W", "W", "W", "W", "W", "W", "W", "W", "W", "W", "W", "W", "W", "W", "W", "W", "W", "W", "W", "W", "W", "W", "W", "W", "W", "W", "W", "W", "W", "W", "W", "W", "W", "W", "W", "W", "W", "W", "W", "W", "W", "W", "W", "W", "W", "W", "W", "W", "W", "W", "W", "W", "W", "W", "W", "W", "W", "W", "W", "W", "W", "W", "W", "W", "W", "W", "W", "W", "W", "W", "W", "W", "W", "W", "W", "W", "W", "W", "W", "W", "W", "W", "W", "W"], "cell": [[9.5064, 0.0, 0.0], [0.0, 7.085652, 0.0], [0.0, 3.306638, 20.520443]], "positions": [[3.996915, 3.588903, 15.539296], [0.775267, 8.171619, 16.817255], [2.34788, 5.810677, 17.122332], [0.736823, 3.701571, 18.064305], [2.341086, 8.6205, 18.886133], [0.757346, 6.487982, 19.422564], [2.335511, 4.38627, 20.125752], [0.751111, 6.006249, 0.42503], [2.341746, 3.904537, 1.128218], [0.756686, 1.772019, 1.664649], [2.321223, 6.690948, 2.486477], [0.76348, 4.581842, 3.42845], [2.359667, 2.2209, 3.733527], [8.750115, 6.803617, 5.011486], [2.380183, 8.383916, 14.762069], [0.794782, 6.221426, 14.262288], [2.389247, 4.145923, 13.441897], [0.799712, 9.100869, 12.711982], [2.382005, 6.95183, 12.055969], [0.797826, 4.84338, 11.342468], [2.383155, 2.723658, 10.603787], [0.798755, 7.668861, 9.946995], [2.382226, 5.549139, 9.208314], [0.797605, 3.440689, 8.494813], [2.384112, 1.29165, 7.8388], [0.804847, 6.246596, 7.108885], [2.379182, 4.171093, 6.288494], [0.795783, 2.008603, 5.788713], [7.165715, 3.588903, 15.539296], [3.944067, 8.171619, 16.817255], [5.51668, 5.810677, 17.122332], [3.905623, 3.701571, 18.064305], [5.509886, 8.6205, 18.886133], [3.926146, 6.487982, 19.422564], [5.504311, 4.38627, 20.125752], [3.919911, 6.006249, 0.42503], [5.510546, 3.904537, 1.128218], [3.925486, 1.772019, 1.664649], [5.490023, 6.690948, 2.486477], [3.93228, 4.581842, 3.42845], [5.528467, 2.2209, 3.733527], [2.412515, 6.803617, 5.011486], [5.548983, 8.383916, 14.762069], [3.963582, 6.221426, 14.262288], [5.558047, 4.145923, 13.441897], [3.968512, 9.100869, 12.711982], [5.550805, 6.95183, 12.055969], [3.966626, 4.84338, 11.342468], [5.551955, 2.723658, 10.603787], [3.967555, 7.668861, 9.946995], [5.551026, 5.549139, 9.208314], [3.966405, 3.440689, 8.494813], [5.552912, 1.29165, 7.8388], [3.973647, 6.246596, 7.108885], [5.547982, 4.171093, 6.288494], [3.964583, 2.008603, 5.788713], [0.828115, 3.588903, 15.539296], [7.112867, 8.171619, 16.817255], [8.68548, 5.810677, 17.122332], [7.074423, 3.701571, 18.064305], [8.678686, 8.6205, 18.886133], [7.094946, 6.487982, 19.422564], [8.673111, 4.38627, 20.125752], [7.088711, 6.006249, 0.42503], [8.679346, 3.904537, 1.128218], [7.094286, 1.772019, 1.664649], [8.658823, 6.690948, 2.486477], [7.10108, 4.581842, 3.42845], [8.697267, 2.2209, 3.733527], [5.581315, 6.803617, 5.011486], [8.717783, 8.383916, 14.762069], [7.132382, 6.221426, 14.262288], [8.726847, 4.145923, 13.441897], [7.137312, 9.100869, 12.711982], [8.719605, 6.95183, 12.055969], [7.135426, 4.84338, 11.342468], [8.720755, 2.723658, 10.603787], [7.136355, 7.668861, 9.946995], [8.719826, 5.549139, 9.208314], [7.135205, 3.440689, 8.494813], [8.721712, 1.29165, 7.8388], [7.142447, 6.246596, 7.108885], [8.716782, 4.171093, 6.288494], [7.133383, 2.008603, 5.788713]]}}, {"cell": "Σ5(210) tilt boundary with one In", "site": "in place of one W, 0.1 Å from site 1, 12 neighbours at 2.65–3.32 Å and the next at 3.87", "energy_from_the_grain_eV": -1.665, "k_mesh": [4, 5, 2], "energy_eV": -868562.7182954988, "stress_GPa": [[2.9237, 0.0293, -0.4605], [0.0293, 4.6749, -0.3158], [-0.4605, -0.3158, -1.948]], "total_site_moment_bohr_magnetons": 0.0, "start_made_by": "relaxation in the learned potential PET-OMat", "start_angstrom": {"symbols": ["W", "W", "W", "W", "W", "W", "W", "W", "W", "W", "W", "W", "W", "W", "W", "W", "W", "W", "W", "W", "W", "W", "W", "W", "W", "W", "W", "W", "In", "W", "W", "W", "W", "W", "W", "W", "W", "W", "W", "W", "W", "W", "W", "W", "W", "W", "W", "W", "W", "W", "W", "W", "W", "W", "W", "W", "W", "W", "W", "W", "W", "W", "W", "W", "W", "W", "W", "W", "W", "W", "W", "W", "W", "W", "W", "W", "W", "W", "W", "W", "W", "W", "W", "W"], "cell": [[9.5064, 0.0, 0.0], [0.0, 7.085652, 0.0], [0.0, 3.306638, 20.520443]], "positions": [[3.903146, 3.57397, 15.51783], [0.769594, 8.18045, 16.819901], [2.358793, 5.800917, 17.125722], [0.750198, 3.712559, 18.070038], [2.354618, 8.631832, 18.886984], [0.773333, 6.500833, 19.436082], [2.352607, 4.397866, 20.136716], [0.769753, 6.01645, 0.434215], [2.356251, 3.918977, 1.142123], [0.778525, 1.787176, 1.68576], [2.344733, 6.705986, 2.491291], [0.776056, 4.602709, 3.450271], [2.365047, 2.239904, 3.744663], [8.726977, 6.81491, 5.018147], [2.376404, 8.352779, 14.757701], [0.783083, 6.209794, 14.259794], [2.381548, 4.134276, 13.413417], [0.795522, 9.086756, 12.698965], [2.376569, 6.941252, 12.048157], [0.79675, 4.83778, 11.325999], [2.377865, 2.711654, 10.596025], [0.795038, 7.659194, 9.93353], [2.376956, 5.542166, 9.193331], [0.792818, 3.434776, 8.489472], [2.378526, 1.284875, 7.835385], [0.797477, 6.237784, 7.098027], [2.375751, 4.168383, 6.287869], [0.792167, 2.004366, 5.793046], [7.149385, 3.672289, 15.632371], [3.9605, 8.18045, 16.819901], [5.514788, 5.836611, 17.203369], [3.939267, 3.712559, 18.070038], [5.524, 8.62671, 18.899832], [3.939168, 6.500833, 19.436082], [5.516716, 4.394401, 20.170304], [3.935461, 6.01645, 0.434215], [5.521332, 3.916843, 1.151885], [3.930711, 1.787176, 1.68576], [5.505005, 6.706485, 2.49811], [3.94153, 4.602709, 3.450271], [5.528642, 2.240844, 3.747935], [2.396185, 6.81675, 5.012165], [5.541247, 8.367035, 14.74516], [3.968418, 6.209794, 14.259794], [5.532601, 4.139203, 13.40375], [3.96153, 9.086756, 12.698965], [5.545274, 6.945482, 12.03466], [3.957162, 4.83778, 11.325999], [5.544529, 2.715013, 10.58978], [3.960692, 7.659194, 9.93353], [5.546001, 5.541724, 9.200144], [3.96032, 3.434776, 8.489472], [5.546989, 1.284302, 7.833944], [3.965619, 6.237784, 7.098027], [5.544276, 4.16885, 6.289939], [3.960641, 2.004366, 5.793046], [0.889224, 3.57397, 15.51783], [7.118247, 8.074187, 16.815552], [8.709198, 5.836611, 17.203369], [7.097933, 3.677497, 18.261231], [8.691635, 8.62671, 18.899832], [7.109451, 6.508048, 19.47832], [8.694898, 4.394401, 20.170304], [7.105807, 6.008084, 0.46558], [8.69757, 3.916843, 1.151885], [7.107818, 1.782468, 1.700623], [8.690861, 6.706485, 2.49811], [7.111993, 4.596883, 3.466873], [8.707851, 2.240844, 3.747935], [5.571793, 6.81491, 5.018147], [8.717961, 8.367035, 14.74516], [7.128951, 6.225466, 14.177424], [8.736895, 4.139203, 13.40375], [7.131726, 9.100339, 12.701962], [8.714263, 6.945482, 12.03466], [7.130156, 4.828908, 11.319154], [8.717601, 2.715013, 10.58978], [7.131065, 7.665026, 9.941638], [8.714311, 5.541724, 9.200144], [7.129769, 3.43258, 8.487174], [8.716463, 1.284302, 7.833944], [7.134748, 6.23969, 7.105121], [8.713626, 4.16885, 6.289939], [7.129604, 2.006349, 5.790348]]}, "relaxed_by_dft_angstrom": {"symbols": ["W", "W", "W", "W", "W", "W", "W", "W", "W", "W", "W", "W", "W", "W", "W", "W", "W", "W", "W", "W", "W", "W", "W", "W", "W", "W", "W", "W", "In", "W", "W", "W", "W", "W", "W", "W", "W", "W", "W", "W", "W", "W", "W", "W", "W", "W", "W", "W", "W", "W", "W", "W", "W", "W", "W", "W", "W", "W", "W", "W", "W", "W", "W", "W", "W", "W", "W", "W", "W", "W", "W", "W", "W", "W", "W", "W", "W", "W", "W", "W", "W", "W", "W", "W"], "cell": [[9.5064, 0.0, 0.0], [0.0, 7.085652, 0.0], [0.0, 3.306638, 20.520443]], "positions": [[3.993374, 3.574053, 15.4952], [0.732785, 8.137751, 16.825609], [2.300458, 5.810918, 17.137548], [0.653443, 3.693371, 18.095491], [2.271223, 8.625071, 18.886891], [0.687453, 6.494693, 19.448289], [2.25483, 4.387088, 20.144817], [0.663701, 5.99752, 0.441888], [2.267236, 3.907014, 1.141628], [0.68492, 1.766076, 1.688587], [2.185432, 6.690322, 2.501247], [0.720562, 4.568985, 3.448788], [2.336868, 2.235187, 3.742829], [8.923324, 6.804098, 4.997181], [2.4112, 8.374911, 14.75355], [0.821992, 6.212472, 14.271761], [2.433749, 4.149107, 13.40568], [0.848368, 9.097146, 12.705312], [2.426084, 6.958566, 12.044359], [0.846096, 4.851767, 11.326428], [2.43313, 2.727868, 10.591721], [0.851541, 7.675996, 9.937258], [2.430405, 5.557912, 9.195069], [0.847921, 3.452648, 8.488225], [2.442713, 1.29956, 7.838536], [0.883691, 6.257605, 7.111964], [2.420344, 4.183687, 6.286339], [0.842039, 2.012803, 5.800724], [7.201714, 3.645544, 15.606137], [3.93963, 8.166055, 16.826914], [5.445378, 5.822635, 17.195748], [3.800528, 3.698655, 18.047711], [5.447705, 8.627054, 18.904528], [3.855566, 6.492214, 19.433719], [5.421329, 4.388158, 20.157208], [3.82684, 6.003492, 0.434375], [5.431052, 3.905695, 1.149926], [3.84022, 1.770792, 1.685242], [5.344967, 6.69515, 2.499553], [3.887076, 4.572849, 3.450043], [5.503919, 2.233317, 3.750708], [2.557817, 6.809888, 4.998535], [5.564722, 8.401995, 14.746212], [3.999525, 6.224129, 14.257682], [5.583563, 4.159026, 13.379005], [4.004186, 9.095553, 12.693389], [5.599153, 6.960019, 12.039079], [4.012154, 4.851901, 11.324033], [5.602913, 2.727158, 10.586215], [4.018928, 7.673857, 9.930965], [5.602147, 5.557243, 9.197268], [4.017219, 3.452984, 8.485541], [5.612131, 1.298267, 7.83307], [4.050187, 6.255247, 7.102493], [5.591116, 4.185774, 6.281598], [4.008433, 2.010368, 5.798607], [1.015307, 3.554765, 15.55295], [7.090422, 8.002062, 16.821473], [8.649813, 5.830379, 17.202221], [6.997221, 3.643445, 18.245015], [8.605877, 8.622086, 18.895233], [7.025584, 6.489041, 19.479568], [8.58883, 4.382364, 20.160632], [6.99796, 5.990449, 0.477149], [8.606941, 3.900639, 1.147552], [7.017159, 1.767326, 1.70329], [8.520883, 6.687249, 2.506898], [7.057987, 4.563869, 3.482265], [8.681482, 2.233434, 3.750985], [5.726237, 6.809618, 4.99697], [8.746941, 8.396759, 14.751066], [7.17122, 6.242586, 14.179444], [8.796695, 4.155666, 13.414505], [7.178706, 9.117457, 12.707988], [8.761271, 6.95652, 12.045938], [7.18562, 4.845467, 11.314852], [8.773031, 2.729342, 10.593987], [7.188734, 7.678556, 9.941705], [8.769302, 5.558267, 9.20073], [7.186814, 3.449613, 8.48181], [8.781687, 1.299883, 7.835223], [7.220555, 6.258334, 7.102067], [8.758775, 4.188494, 6.28069], [7.179458, 2.008564, 5.794068]]}}, {"cell": "Σ5(210) tilt boundary with one In", "site": "in place of one W, 0.0 Å from site 4, 12 neighbours at 2.65–3.33 Å and the next at 3.97", "energy_from_the_grain_eV": -1.622, "k_mesh": [4, 5, 2], "energy_eV": -868562.6529277663, "stress_GPa": [[2.9453, -0.0591, -0.5018], [-0.0591, 4.1076, 0.683], [-0.5018, 0.683, -2.5025]], "total_site_moment_bohr_magnetons": 0.0, "start_made_by": "relaxation in the learned potential PET-OMat", "start_angstrom": {"symbols": ["W", "W", "W", "In", "W", "W", "W", "W", "W", "W", "W", "W", "W", "W", "W", "W", "W", "W", "W", "W", "W", "W", "W", "W", "W", "W", "W", "W", "W", "W", "W", "W", "W", "W", "W", "W", "W", "W", "W", "W", "W", "W", "W", "W", "W", "W", "W", "W", "W", "W", "W", "W", "W", "W", "W", "W", "W", "W", "W", "W", "W", "W", "W", "W", "W", "W", "W", "W", "W", "W", "W", "W", "W", "W", "W", "W", "W", "W", "W", "W", "W", "W", "W", "W"], "cell": [[9.5064, 0.0, 0.0], [0.0, 7.085652, 0.0], [0.0, 3.306638, 20.520443]], "positions": [[3.993734, 3.593047, 15.574443], [0.780647, 7.964772, 16.84892], [2.403592, 5.706167, 16.481232], [0.760333, 3.733775, 18.03629], [2.361168, 8.527366, 18.928475], [0.771851, 6.418062, 19.507627], [2.369489, 4.320401, 20.210655], [0.768207, 5.941725, 0.463664], [2.355549, 3.845321, 1.17221], [0.770218, 1.70976, 1.721835], [2.349709, 6.644108, 2.522248], [0.774393, 4.553085, 3.457036], [2.365877, 2.195698, 3.766535], [8.734917, 6.809801, 5.036468], [2.375166, 8.452314, 14.781345], [0.791351, 6.313966, 14.194197], [2.387645, 4.2217, 13.462131], [0.794126, 9.164061, 12.70689], [2.379904, 7.027204, 12.045903], [0.792556, 4.906865, 11.347656], [2.378854, 2.789242, 10.615883], [0.793465, 7.72985, 9.945109], [2.377517, 5.601615, 9.2206], [0.792169, 3.492114, 8.505053], [2.378557, 1.337381, 7.857009], [0.797148, 6.285967, 7.128299], [2.376404, 4.203182, 6.29823], [0.792004, 2.036155, 5.817939], [7.136236, 3.593047, 15.574443], [3.936999, 8.10459, 16.837077], [5.527593, 5.72664, 17.233619], [3.949528, 3.616678, 18.137726], [5.523418, 8.543992, 18.907916], [3.930218, 6.407535, 19.439412], [5.521407, 4.313053, 20.174552], [3.940325, 5.930568, 0.459985], [5.525051, 3.843851, 1.150523], [3.94514, 1.719755, 1.706751], [5.513533, 6.642823, 2.512133], [3.944414, 4.54675, 3.46848], [5.533847, 2.204033, 3.76968], [2.395053, 6.809801, 5.036468], [5.545204, 8.448248, 14.786879], [3.966459, 6.301433, 14.233237], [5.550348, 4.219861, 13.461357], [3.962665, 9.170705, 12.722251], [5.545369, 7.027424, 12.047347], [3.964731, 4.907377, 11.347118], [5.546665, 2.789449, 10.61578], [3.963827, 7.73144, 9.952588], [5.545756, 5.600116, 9.222305], [3.961097, 3.491265, 8.504346], [5.547326, 1.337013, 7.85723], [3.966283, 6.288357, 7.128884], [5.544551, 4.204877, 6.298882], [3.961957, 2.035327, 5.816243], [0.811785, 3.537351, 15.409328], [7.130695, 8.10459, 16.837077], [8.651594, 5.706167, 16.481232], [7.077538, 3.616678, 18.137726], [8.685668, 8.527366, 18.928475], [7.119884, 6.407535, 19.439412], [8.673325, 4.320401, 20.210655], [7.102489, 5.930568, 0.459985], [8.694553, 3.845321, 1.17221], [7.101695, 1.719755, 1.706751], [8.677357, 6.644108, 2.522248], [7.110772, 4.54675, 3.46848], [8.701816, 2.195698, 3.766535], [5.564985, 6.809873, 5.031772], [8.715242, 8.452314, 14.781345], [7.122643, 6.301433, 14.233237], [8.713051, 4.2217, 13.462131], [7.131987, 9.170705, 12.722251], [8.710834, 7.027204, 12.045903], [7.126781, 4.907377, 11.347118], [8.714476, 2.789242, 10.615883], [7.129503, 7.73144, 9.952588], [8.713995, 5.601615, 9.2206], [7.12964, 3.491265, 8.504346], [8.716094, 1.337381, 7.857009], [7.134413, 6.288357, 7.128884], [8.712698, 4.203182, 6.29823], [7.12845, 2.035327, 5.816243]]}, "relaxed_by_dft_angstrom": {"symbols": ["W", "W", "W", "In", "W", "W", "W", "W", "W", "W", "W", "W", "W", "W", "W", "W", "W", "W", "W", "W", "W", "W", "W", "W", "W", "W", "W", "W", "W", "W", "W", "W", "W", "W", "W", "W", "W", "W", "W", "W", "W", "W", "W", "W", "W", "W", "W", "W", "W", "W", "W", "W", "W", "W", "W", "W", "W", "W", "W", "W", "W", "W", "W", "W", "W", "W", "W", "W", "W", "W", "W", "W", "W", "W", "W", "W", "W", "W", "W", "W", "W", "W", "W", "W"], "cell": [[9.5064, 0.0, 0.0], [0.0, 7.085652, 0.0], [0.0, 3.306638, 20.520443]], "positions": [[4.025307, 3.58342, 15.568111], [0.771472, 7.873286, 16.869131], [2.425942, 5.666411, 16.38784], [0.725625, 3.720617, 18.041456], [2.325125, 8.517923, 18.930598], [0.727882, 6.402109, 19.549189], [2.325587, 4.313144, 20.220415], [0.713323, 5.938379, 0.460278], [2.305115, 3.827436, 1.178854], [0.719744, 1.680878, 1.7449], [2.255311, 6.626377, 2.52409], [0.743145, 4.52993, 3.44973], [2.351972, 2.192259, 3.774578], [8.842101, 6.822507, 5.019005], [2.379624, 8.493925, 14.780881], [0.803859, 6.338875, 14.195152], [2.396049, 4.233116, 13.451788], [0.81285, 9.166804, 12.695747], [2.400627, 7.03682, 12.048137], [0.81803, 4.921558, 11.342623], [2.405461, 2.800563, 10.612944], [0.822097, 7.740635, 9.940261], [2.405359, 5.614536, 9.214622], [0.821074, 3.505793, 8.503354], [2.412875, 1.350341, 7.857142], [0.848356, 6.299694, 7.127768], [2.401186, 4.216587, 6.295506], [0.818514, 2.052573, 5.821457], [7.147504, 3.585533, 15.547302], [3.919086, 8.097987, 16.855594], [5.504287, 5.71793, 17.240904], [3.908512, 3.5969, 18.15405], [5.482874, 8.534762, 18.920832], [3.892142, 6.396051, 19.450728], [5.471453, 4.301203, 20.184448], [3.887518, 5.915725, 0.474903], [5.478092, 3.833111, 1.161499], [3.897034, 1.702212, 1.720701], [5.422166, 6.629445, 2.527131], [3.914244, 4.52218, 3.482407], [5.518172, 2.208121, 3.777791], [2.503721, 6.813385, 5.025998], [5.555093, 8.479899, 14.795676], [3.973308, 6.335599, 14.238277], [5.566642, 4.238771, 13.454001], [3.98343, 9.177755, 12.721529], [5.56753, 7.037455, 12.051549], [3.991787, 4.922752, 11.346309], [5.572805, 2.801116, 10.617278], [3.992638, 7.743014, 9.951834], [5.573445, 5.611112, 9.217333], [3.99096, 3.505751, 8.499966], [5.582909, 1.349568, 7.858962], [4.017584, 6.303242, 7.131855], [5.56769, 4.218268, 6.293182], [3.990621, 2.044955, 5.817978], [0.82086, 3.505744, 15.401777], [7.121264, 8.076536, 16.855495], [8.645439, 5.686539, 16.406063], [7.009067, 3.584436, 18.131924], [8.651094, 8.511323, 18.923176], [7.076143, 6.387073, 19.44415], [8.61878, 4.310737, 20.204158], [7.046942, 5.914139, 0.466689], [8.649607, 3.826423, 1.173755], [7.052868, 1.698245, 1.716266], [8.588385, 6.626644, 2.518642], [7.079742, 4.523841, 3.471681], [8.679371, 2.200197, 3.773224], [5.673265, 6.815247, 5.026702], [8.73291, 8.494565, 14.788109], [7.141632, 6.337829, 14.235341], [8.738547, 4.23474, 13.451373], [7.149738, 9.175781, 12.719898], [8.736511, 7.037601, 12.048051], [7.149343, 4.922589, 11.346992], [8.740459, 2.801164, 10.613264], [7.157471, 7.742249, 9.9512], [8.741361, 5.61552, 9.214709], [7.158363, 3.506702, 8.500659], [8.751544, 1.351219, 7.858058], [7.187848, 6.30444, 7.1304], [8.734519, 4.220101, 6.298094], [7.155578, 2.049498, 5.819326]]}}, {"cell": "Σ5(210) tilt boundary with one In", "site": "in place of one W, 0.3 Å from site 10, with like sites only 2.83 Å apart, 14 neighbours at 2.78–3.44 Å and the next at 4.26", "energy_from_the_grain_eV": -1.504, "k_mesh": [4, 5, 2], "energy_eV": -868562.5691886777, "stress_GPa": [[3.0484, -0.017, -0.216], [-0.017, 3.7185, 0.5303], [-0.216, 0.5303, -1.4969]], "total_site_moment_bohr_magnetons": 0.0, "start_made_by": "relaxation in the learned potential PET-OMat", "start_angstrom": {"symbols": ["W", "W", "W", "W", "W", "In", "W", "W", "W", "W", "W", "W", "W", "W", "W", "W", "W", "W", "W", "W", "W", "W", "W", "W", "W", "W", "W", "W", "W", "W", "W", "W", "W", "W", "W", "W", "W", "W", "W", "W", "W", "W", "W", "W", "W", "W", "W", "W", "W", "W", "W", "W", "W", "W", "W", "W", "W", "W", "W", "W", "W", "W", "W", "W", "W", "W", "W", "W", "W", "W", "W", "W", "W", "W", "W", "W", "W", "W", "W", "W", "W", "W", "W", "W"], "cell": [[9.5064, 0.0, 0.0], [0.0, 7.085652, 0.0], [0.0, 3.306638, 20.520443]], "positions": [[4.00798, 3.559461, 15.568232], [0.780645, 8.123312, 16.824979], [2.3986, 5.62822, 16.487729], [0.760331, 3.60463, 18.141092], [2.371221, 8.60826, 18.914649], [0.771849, 6.336718, 19.141798], [2.382366, 4.308963, 20.19146], [0.768205, 5.956427, 0.477059], [2.354645, 3.881621, 1.163483], [0.770216, 1.755628, 1.679936], [2.356567, 6.665892, 2.527249], [0.774391, 4.569583, 3.475586], [2.363791, 2.209284, 3.758204], [8.746269, 6.814063, 5.041034], [2.375371, 8.435449, 14.779427], [0.791349, 6.285307, 14.217848], [2.386457, 4.202035, 13.48073], [0.794124, 9.157545, 12.728635], [2.379719, 7.009965, 12.05464], [0.792554, 4.891419, 11.366726], [2.377749, 2.774967, 10.622699], [0.793463, 7.719027, 9.957628], [2.37667, 5.590198, 9.228379], [0.792167, 3.481939, 8.512333], [2.378703, 1.329996, 7.859034], [0.797146, 6.282129, 7.139808], [2.376402, 4.199129, 6.302575], [0.792002, 2.036739, 5.814051], [7.121987, 3.559461, 15.568232], [3.923607, 8.080622, 16.849106], [5.527591, 5.757373, 17.214672], [3.927423, 3.663594, 18.111998], [5.523416, 8.584213, 18.897287], [3.934351, 6.450681, 19.470727], [5.521405, 4.346621, 20.160873], [3.944691, 5.969606, 0.45069], [5.525049, 3.867253, 1.153442], [3.940975, 1.741401, 1.700521], [5.513531, 6.665421, 2.508723], [3.944597, 4.56589, 3.460166], [5.533845, 2.21811, 3.759444], [2.383697, 6.814063, 5.041034], [5.545202, 8.414285, 14.794871], [3.966632, 6.274904, 14.240845], [5.550346, 4.196177, 13.460866], [3.964995, 9.149948, 12.726362], [5.545367, 7.006632, 12.05325], [3.959386, 4.889613, 11.358241], [5.546663, 2.773976, 10.621649], [3.963266, 7.716499, 9.957004], [5.545754, 5.588495, 9.225709], [3.960756, 3.480681, 8.510825], [5.547324, 1.329311, 7.858174], [3.965961, 6.281117, 7.131289], [5.544549, 4.200418, 6.303023], [3.959518, 2.032889, 5.812791], [0.811783, 3.555532, 15.571251], [7.144084, 8.080622, 16.849106], [8.656583, 5.62822, 16.487729], [7.099639, 3.663594, 18.111998], [8.675611, 8.60826, 18.914649], [7.115747, 6.450681, 19.470727], [8.660444, 4.308963, 20.19146], [7.09812, 5.969606, 0.45069], [8.695453, 3.881621, 1.163483], [7.105858, 1.741401, 1.700521], [8.670495, 6.665892, 2.527249], [7.110586, 4.56589, 3.460166], [8.7039, 2.209284, 3.758204], [5.564983, 6.817421, 5.033926], [8.715033, 8.435449, 14.779427], [7.122466, 6.274904, 14.240845], [8.714235, 4.202035, 13.48073], [7.129653, 9.149948, 12.726362], [8.711015, 7.009965, 12.05464], [7.132122, 4.889613, 11.358241], [8.715578, 2.774967, 10.622699], [7.13006, 7.716499, 9.957004], [8.714838, 5.590198, 9.228379], [7.129978, 3.480681, 8.510825], [8.715946, 1.329996, 7.859034], [7.134731, 6.281117, 7.131289], [8.712696, 4.199129, 6.302575], [7.130886, 2.032889, 5.812791]]}, "relaxed_by_dft_angstrom": {"symbols": ["W", "W", "W", "W", "W", "In", "W", "W", "W", "W", "W", "W", "W", "W", "W", "W", "W", "W", "W", "W", "W", "W", "W", "W", "W", "W", "W", "W", "W", "W", "W", "W", "W", "W", "W", "W", "W", "W", "W", "W", "W", "W", "W", "W", "W", "W", "W", "W", "W", "W", "W", "W", "W", "W", "W", "W", "W", "W", "W", "W", "W", "W", "W", "W", "W", "W", "W", "W", "W", "W", "W", "W", "W", "W", "W", "W", "W", "W", "W", "W", "W", "W", "W", "W"], "cell": [[9.5064, 0.0, 0.0], [0.0, 7.085652, 0.0], [0.0, 3.306638, 20.520443]], "positions": [[3.975067, 3.550567, 15.551284], [0.778573, 8.065355, 16.845142], [2.412102, 5.61266, 16.413718], [0.758333, 3.589175, 18.142003], [2.364647, 8.612578, 18.910231], [0.765466, 6.333582, 19.180606], [2.37852, 4.304664, 20.180809], [0.757986, 5.949542, 0.477916], [2.344346, 3.876432, 1.162546], [0.761146, 1.760112, 1.662362], [2.333004, 6.660709, 2.534618], [0.769556, 4.561485, 3.467454], [2.354381, 2.202906, 3.760744], [8.784691, 6.810136, 5.041584], [2.373855, 8.470494, 14.785174], [0.791647, 6.314396, 14.228657], [2.378401, 4.208981, 13.45952], [0.794966, 9.155342, 12.727445], [2.383266, 7.017251, 12.058814], [0.7969, 4.901978, 11.359667], [2.382379, 2.779542, 10.621568], [0.798591, 7.723771, 9.957207], [2.383913, 5.596292, 9.224609], [0.798652, 3.488939, 8.51337], [2.386483, 1.336216, 7.862355], [0.809178, 6.286196, 7.143286], [2.381803, 4.200494, 6.303084], [0.798921, 2.043305, 5.816777], [7.1348, 3.550089, 15.548095], [3.930877, 8.078918, 16.875679], [5.526826, 5.742952, 17.229881], [3.948703, 3.647589, 18.115562], [5.518663, 8.574361, 18.913661], [3.92998, 6.431928, 19.463434], [5.513862, 4.342937, 20.167254], [3.936627, 5.956577, 0.464602], [5.515238, 3.858204, 1.166695], [3.93197, 1.726523, 1.706503], [5.490925, 6.652582, 2.51567], [3.935235, 4.547089, 3.467987], [5.530398, 2.212726, 3.761905], [2.394267, 6.812255, 5.04444], [5.544856, 8.450718, 14.809556], [3.963329, 6.313675, 14.248402], [5.548874, 4.217116, 13.474264], [3.965094, 9.153791, 12.727576], [5.548765, 7.013638, 12.064493], [3.965932, 4.900493, 11.358399], [5.550536, 2.78211, 10.626778], [3.969393, 7.721422, 9.956877], [5.550978, 5.594929, 9.218997], [3.968743, 3.487297, 8.507606], [5.555145, 1.336488, 7.857748], [3.979394, 6.285881, 7.127328], [5.550449, 4.203015, 6.300862], [3.964715, 2.039085, 5.811137], [0.8004, 3.5305, 15.552817], [7.132416, 8.070179, 16.876145], [8.664105, 5.610915, 16.416378], [7.072576, 3.643298, 18.114002], [8.674073, 8.611337, 18.910194], [7.106169, 6.428867, 19.461981], [8.648877, 4.304063, 20.180105], [7.086003, 5.955385, 0.464974], [8.684418, 3.875511, 1.162108], [7.095893, 1.726148, 1.706473], [8.646883, 6.657206, 2.534686], [7.108308, 4.548191, 3.470644], [8.71045, 2.201371, 3.759654], [5.594581, 6.827694, 5.030932], [8.715389, 8.470444, 14.785737], [7.127602, 6.312699, 14.248363], [8.718628, 4.209221, 13.459234], [7.131537, 9.153219, 12.726611], [8.714723, 7.017342, 12.05843], [7.133822, 4.900554, 11.358636], [8.718965, 2.779715, 10.621187], [7.134072, 7.721263, 9.956508], [8.71863, 5.596471, 9.223949], [7.134592, 3.487685, 8.507863], [8.723796, 1.336462, 7.862111], [7.146236, 6.28612, 7.12798], [8.720346, 4.201125, 6.302404], [7.14052, 2.041062, 5.810767]]}}], "run_times": ["r²SCAN equation of state in the DFT code (1 atoms): 12 s on 16 vCPUs (Intel Xeon).", "vibrations with the learned potential PET-OMat (128 atoms): 84 s on 16 vCPUs (AMD EPYC).", "search for sites, and vibrations, with the learned potential PET-OMat, 4 runs (84 to 128 atoms): 153 to 228 s each on 16 vCPUs (AMD EPYC).", "r²SCAN relaxation, 10 runs (84 to 128 atoms): 60 to 1,503 s each on 16 vCPUs (AMD EPYC, Intel Xeon).", "search for the boundary's structure with the learned potential PET-OMat, 3 runs (84 to 108 atoms): 39 to 58 s each on 16 vCPUs (AMD EPYC, Intel Xeon).", "r²SCAN relaxation, 4 runs (96 atoms): 114 to 678 s each on 60 vCPUs (AMD EPYC)."]}